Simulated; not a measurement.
{"material": "Ca in Ta at 900 K", "family": "solutes at the grain boundaries of liners, plugs and other chip metals", "design": {"metal": "Ta", "solute": "Ca", "kelvin": 900}, "subject": "A solute's segregation to high-angle grain boundaries of a metal", "method": "The DFT code: r²SCAN with PAW at 420 eV and Gaussian smearing of 0.2 eV, extrapolated to none, with spin where the host is Co, and a starting spin on solutes that may keep one. One solute lies in a crystal of 96 to 128 atoms, or at one of three high-angle boundaries in a periodic bicrystal of 80 to 112. The learned potential PET-OMat (or PET-MAD, for Ti, and for O and F in Co, Mo and W) picks up to four sites at each, and DFT relaxes them. The boundaries' widths, the harmonic vibrations and the thermal expansion come from such a potential. White and Coghlan's isotherm combines the sites. Each energy is corrected, from DFT's stress, for the strain that the cell would release if the grain could swell or the boundary widen. The boundary's stiffness is the potential's.", "check_against_measurements": {"summary": "No usable free energy of one solute was found measured in any of these metals, so the checks are on others. On fourteen pairs in Cu, Ni, Al, Pt and Nb, the change between two solutes was 0.28 eV off, against 0.46 for predicting no change, and on ten in Fe it was 0.55 against 0.35, mostly since P and S were 1.1 and 0.7 eV too strong, with nearly every large change in the right direction. The measured values were about 0.6 of ours, so the error grows with the strength. Four pairs in hcp metals were checked, which is too few for a verdict. Ca and Y in Mg (−0.37 and −0.25 eV) were near the −0.32 and −0.27 that we derived from single boundaries' profiles (Mouhib 2024, whose own value from the peak is about −0.16, and Robson 2016). Co and Cr in Zr were too strong by 1.2 and 0.5 eV, against tracer diffusion's −0.07 and 0 (Corvalán Moya 2007), and the cause is unchecked. In an as-grown Ru film, which needn't be at equilibrium, one impurity that segregates in our calculation wasn't enriched at the boundaries (Wang and co-workers). Nothing checks the deepest site or the added volume, and the clean boundaries' energies, which the reports print, failed a check against hot metals, by threefold in W and Mo.", "properties": {"free energy of segregation to the boundaries": {"bar": "unchecked", "least_change_taken_as_resolved": "0.7 eV"}}, "failed": {"a clean boundary's energy": "an error in a change of 0.60 in the logarithm, against a bar of 0.30 and 0.50 for predicting no change"}}, "limits": "Three ordered boundaries stand for a polycrystal's. The sites fill independently, so solutes neither attract nor repel one another, beyond their own images 5 to 10 Å away. Whether the solute would dissolve or precipitate isn't tested. A site is set aside if the boundary rebuilds around it and stays so without the solute. In the small cell one grain can slide about 1 Å towards a solute. Such sites are kept, and their number is rough. A solute with no preference comes out near −0.05 eV, since the sites that are counted can make several monolayers. The boundaries in Ti, hcp Co and Au include twins or other boundaries of low energy, since some that are more general rebuild in the potential. r²SCAN in the DFT code gives hcp Co a fault of −75 mJ/m², against a measured 27 (Korner 1983), and magnetises Pd, which is held nonmagnetic here. The causes are unchecked. A solute with spin starts from one state in each cell, and no lower one is sought. In test cells of non-magnetic metals, of which only Cu's had a grain boundary, other starts lowered none by more than 0.13 eV, except Co in Au (0.7 eV). At the twist boundaries of Ti and hcp Co, the k-mesh lacks some of the cell's symmetry along its long axis, which the DFT code may warn of. The effect wasn't measured.", "values": [{"property": "volume that one dissolved atom adds", "value": 8.621, "unit": "Å³"}, {"property": "free energy of segregation to the boundaries", "value": -1.148, "unit": "eV"}, {"property": "segregation energy at the deepest site that was calculated", "value": -1.611, "unit": "eV"}], "free_energy_of_segregation_eV_by_kelvin": {"400": -1.376, "500": -1.327, "600": -1.279, "700": -1.234, "800": -1.19, "900": -1.148}, "report": "Ta is bcc here, with a = 3.305 Å and a bulk modulus of 202 GPa.\nIn the grain, Ca (in place of one Ta, 14 neighbours at 2.99–3.34 Å and the next at 4.68) changes the volume by +8.62 Å³, or +48% of one Ta atom's. The learned potential PET-OMat relaxed that cell, and r²SCAN relaxed it further.\nThe energy to move one Ca from the grain to each site, without vibrations, so that a negative one attracts it. The learned potential PET-OMat picked and first relaxed these sites, and r²SCAN in the DFT code relaxed them further wherever its forces asked for that. A site's number names a place in that clean boundary, and is the same for every solute in this metal. Its count can take in other sites that are nearly alike.\n  Σ11(332) tilt, clean 1.24 J/m² at 0 K:\n    -1.50 eV, counted as 7.8 sites/nm² (in place of one Ta, with the grains slid, 12 neighbours at 2.99–3.34 Å and the next at 3.80)\n  Σ5(310) tilt, clean 1.55 J/m² at 0 K:\n    -1.61 eV, counted as 11.6 sites/nm² (in place of one Ta, 0.1 Å from site 1, with like sites only 2.94 Å apart, 15 neighbours at 2.77–3.85 Å and the next at 4.23)\n    -1.34 eV, counted as 11.6 sites/nm² (in place of one Ta, 0.5 Å from site 2, 13 neighbours at 2.69–3.66 Å and the next at 4.03)\n  Σ5(210) tilt, clean 1.50 J/m² at 0 K:\n    -1.57 eV, counted as 4.1 sites/nm² (in place of one Ta, 0.7 Å from site 3, with like sites only 2.63 Å apart, 14 neighbours at 2.77–3.66 Å and the next at 4.01)\n    -1.40 eV, counted as 4.1 sites/nm² (in place of one Ta, 0.3 Å from site 3, with like sites only 2.63 Å apart, 12 neighbours at 2.71–3.56 Å and the next at 3.98)\n    -1.31 eV, counted as 4.1 sites/nm² (in place of one Ta, 0.1 Å from site 1, 16 neighbours at 3.05–3.77 Å and the next at 4.78)\nTo the three boundaries together, at 900 K and a quarter of a monolayer, the free energy of segregation is -1.15 eV. It would be -1.52 without the vibrations and thermal expansion, which are the learned potential's, on the structures that it relaxed.\nThe isotherm gives every solute a lone atom's energy, even on neighbouring sites. If only every second one could fill where like sites are marked as close, and no site but those listed, the free energy would be -1.12 eV.", "cells": [{"cell": "clean grain", "k_mesh": [4, 4, 4], "energy_eV": -1272872.4726593425, "stress_GPa": [[-0.051, 0.0, -0.0], [0.0, -0.051, 0.0], [-0.0, 0.0, -0.051]], "total_site_moment_bohr_magnetons": 0.0, "start_made_by": "the ideal lattice", "start_angstrom": {"symbols": ["Ta", "Ta", "Ta", "Ta", "Ta", "Ta", "Ta", "Ta", "Ta", "Ta", "Ta", "Ta", "Ta", "Ta", "Ta", "Ta", "Ta", "Ta", "Ta", "Ta", "Ta", "Ta", "Ta", "Ta", "Ta", "Ta", "Ta", "Ta", "Ta", "Ta", "Ta", "Ta", "Ta", "Ta", "Ta", "Ta", "Ta", "Ta", "Ta", "Ta", "Ta", "Ta", "Ta", "Ta", "Ta", "Ta", "Ta", "Ta", "Ta", "Ta", "Ta", "Ta", "Ta", "Ta", "Ta", "Ta", "Ta", "Ta", "Ta", "Ta", "Ta", "Ta", "Ta", "Ta", "Ta", "Ta", "Ta", "Ta", "Ta", "Ta", "Ta", "Ta", "Ta", "Ta", "Ta", "Ta", "Ta", "Ta", "Ta", "Ta", "Ta", "Ta", "Ta", "Ta", "Ta", "Ta", "Ta", "Ta", "Ta", "Ta", "Ta", "Ta", "Ta", "Ta", "Ta", "Ta", "Ta", "Ta", "Ta", "Ta", "Ta", "Ta", "Ta", "Ta", "Ta", "Ta", "Ta", "Ta", "Ta", "Ta", "Ta", "Ta", "Ta", "Ta", "Ta", "Ta", "Ta", "Ta", "Ta", "Ta", "Ta", "Ta", "Ta", "Ta", "Ta", "Ta", "Ta", "Ta"], "cell": [[13.2208, 0.0, 0.0], [0.0, 13.2208, 0.0], [0.0, 0.0, 13.2208]], "positions": [[0.0, 0.0, 0.0], [1.6526, 1.6526, 1.6526], [0.0, 0.0, 3.3052], [1.6526, 1.6526, 4.9578], [0.0, 0.0, 6.6104], [1.6526, 1.6526, 8.263], [0.0, 0.0, 9.9156], [1.6526, 1.6526, 11.5682], [0.0, 3.3052, 0.0], [1.6526, 4.9578, 1.6526], [0.0, 3.3052, 3.3052], [1.6526, 4.9578, 4.9578], [0.0, 3.3052, 6.6104], [1.6526, 4.9578, 8.263], [0.0, 3.3052, 9.9156], [1.6526, 4.9578, 11.5682], [0.0, 6.6104, 0.0], [1.6526, 8.263, 1.6526], [0.0, 6.6104, 3.3052], [1.6526, 8.263, 4.9578], [0.0, 6.6104, 6.6104], [1.6526, 8.263, 8.263], [0.0, 6.6104, 9.9156], [1.6526, 8.263, 11.5682], [0.0, 9.9156, 0.0], [1.6526, 11.5682, 1.6526], [0.0, 9.9156, 3.3052], [1.6526, 11.5682, 4.9578], [0.0, 9.9156, 6.6104], [1.6526, 11.5682, 8.263], [0.0, 9.9156, 9.9156], [1.6526, 11.5682, 11.5682], [3.3052, 0.0, 0.0], [4.9578, 1.6526, 1.6526], [3.3052, 0.0, 3.3052], [4.9578, 1.6526, 4.9578], [3.3052, 0.0, 6.6104], [4.9578, 1.6526, 8.263], [3.3052, 0.0, 9.9156], [4.9578, 1.6526, 11.5682], [3.3052, 3.3052, 0.0], [4.9578, 4.9578, 1.6526], [3.3052, 3.3052, 3.3052], [4.9578, 4.9578, 4.9578], [3.3052, 3.3052, 6.6104], [4.9578, 4.9578, 8.263], [3.3052, 3.3052, 9.9156], [4.9578, 4.9578, 11.5682], [3.3052, 6.6104, 0.0], [4.9578, 8.263, 1.6526], [3.3052, 6.6104, 3.3052], [4.9578, 8.263, 4.9578], [3.3052, 6.6104, 6.6104], [4.9578, 8.263, 8.263], [3.3052, 6.6104, 9.9156], [4.9578, 8.263, 11.5682], [3.3052, 9.9156, 0.0], [4.9578, 11.5682, 1.6526], [3.3052, 9.9156, 3.3052], [4.9578, 11.5682, 4.9578], [3.3052, 9.9156, 6.6104], [4.9578, 11.5682, 8.263], [3.3052, 9.9156, 9.9156], [4.9578, 11.5682, 11.5682], [6.6104, 0.0, 0.0], [8.263, 1.6526, 1.6526], [6.6104, 0.0, 3.3052], [8.263, 1.6526, 4.9578], [6.6104, 0.0, 6.6104], [8.263, 1.6526, 8.263], [6.6104, 0.0, 9.9156], [8.263, 1.6526, 11.5682], [6.6104, 3.3052, 0.0], [8.263, 4.9578, 1.6526], [6.6104, 3.3052, 3.3052], [8.263, 4.9578, 4.9578], [6.6104, 3.3052, 6.6104], [8.263, 4.9578, 8.263], [6.6104, 3.3052, 9.9156], [8.263, 4.9578, 11.5682], [6.6104, 6.6104, 0.0], [8.263, 8.263, 1.6526], [6.6104, 6.6104, 3.3052], [8.263, 8.263, 4.9578], [6.6104, 6.6104, 6.6104], [8.263, 8.263, 8.263], [6.6104, 6.6104, 9.9156], [8.263, 8.263, 11.5682], [6.6104, 9.9156, 0.0], [8.263, 11.5682, 1.6526], [6.6104, 9.9156, 3.3052], [8.263, 11.5682, 4.9578], [6.6104, 9.9156, 6.6104], [8.263, 11.5682, 8.263], [6.6104, 9.9156, 9.9156], [8.263, 11.5682, 11.5682], [9.9156, 0.0, 0.0], [11.5682, 1.6526, 1.6526], [9.9156, 0.0, 3.3052], [11.5682, 1.6526, 4.9578], [9.9156, 0.0, 6.6104], [11.5682, 1.6526, 8.263], [9.9156, 0.0, 9.9156], [11.5682, 1.6526, 11.5682], [9.9156, 3.3052, 0.0], [11.5682, 4.9578, 1.6526], [9.9156, 3.3052, 3.3052], [11.5682, 4.9578, 4.9578], [9.9156, 3.3052, 6.6104], [11.5682, 4.9578, 8.263], [9.9156, 3.3052, 9.9156], [11.5682, 4.9578, 11.5682], [9.9156, 6.6104, 0.0], [11.5682, 8.263, 1.6526], [9.9156, 6.6104, 3.3052], [11.5682, 8.263, 4.9578], [9.9156, 6.6104, 6.6104], [11.5682, 8.263, 8.263], [9.9156, 6.6104, 9.9156], [11.5682, 8.263, 11.5682], [9.9156, 9.9156, 0.0], [11.5682, 11.5682, 1.6526], [9.9156, 9.9156, 3.3052], [11.5682, 11.5682, 4.9578], [9.9156, 9.9156, 6.6104], [11.5682, 11.5682, 8.263], [9.9156, 9.9156, 9.9156], [11.5682, 11.5682, 11.5682]]}, "relaxed_by_dft_angstrom": {"symbols": ["Ta", "Ta", "Ta", "Ta", "Ta", "Ta", "Ta", "Ta", "Ta", "Ta", "Ta", "Ta", "Ta", "Ta", "Ta", "Ta", "Ta", "Ta", "Ta", "Ta", "Ta", "Ta", "Ta", "Ta", "Ta", "Ta", "Ta", "Ta", "Ta", "Ta", "Ta", "Ta", "Ta", "Ta", "Ta", "Ta", "Ta", "Ta", "Ta", "Ta", "Ta", "Ta", "Ta", "Ta", "Ta", "Ta", "Ta", "Ta", "Ta", "Ta", "Ta", "Ta", "Ta", "Ta", "Ta", "Ta", "Ta", "Ta", "Ta", "Ta", "Ta", "Ta", "Ta", "Ta", "Ta", "Ta", "Ta", "Ta", "Ta", "Ta", "Ta", "Ta", "Ta", "Ta", "Ta", "Ta", "Ta", "Ta", "Ta", "Ta", "Ta", "Ta", "Ta", "Ta", "Ta", "Ta", "Ta", "Ta", "Ta", "Ta", "Ta", "Ta", "Ta", "Ta", "Ta", "Ta", "Ta", "Ta", "Ta", "Ta", "Ta", "Ta", "Ta", "Ta", "Ta", "Ta", "Ta", "Ta", "Ta", "Ta", "Ta", "Ta", "Ta", "Ta", "Ta", "Ta", "Ta", "Ta", "Ta", "Ta", "Ta", "Ta", "Ta", "Ta", "Ta", "Ta", "Ta", "Ta"], "cell": [[13.2208, 0.0, 0.0], [0.0, 13.2208, 0.0], [0.0, 0.0, 13.2208]], "positions": [[-0.0, -0.0, -0.0], [1.6526, 1.6526, 1.6526], [-0.0, -0.0, 3.3052], [1.6526, 1.6526, 4.9578], [-0.0, -0.0, 6.6104], [1.6526, 1.6526, 8.263], [-0.0, -0.0, 9.9156], [1.6526, 1.6526, 11.5682], [-0.0, 3.3052, -0.0], [1.6526, 4.9578, 1.6526], [-0.0, 3.3052, 3.3052], [1.6526, 4.9578, 4.9578], [-0.0, 3.3052, 6.6104], [1.6526, 4.9578, 8.263], [-0.0, 3.3052, 9.9156], [1.6526, 4.9578, 11.5682], [-0.0, 6.6104, -0.0], [1.6526, 8.263, 1.6526], [-0.0, 6.6104, 3.3052], [1.6526, 8.263, 4.9578], [-0.0, 6.6104, 6.6104], [1.6526, 8.263, 8.263], [-0.0, 6.6104, 9.9156], [1.6526, 8.263, 11.5682], [-0.0, 9.9156, -0.0], [1.6526, 11.5682, 1.6526], [-0.0, 9.9156, 3.3052], [1.6526, 11.5682, 4.9578], [-0.0, 9.9156, 6.6104], [1.6526, 11.5682, 8.263], [-0.0, 9.9156, 9.9156], [1.6526, 11.5682, 11.5682], [3.3052, -0.0, -0.0], [4.9578, 1.6526, 1.6526], [3.3052, -0.0, 3.3052], [4.9578, 1.6526, 4.9578], [3.3052, -0.0, 6.6104], [4.9578, 1.6526, 8.263], [3.3052, -0.0, 9.9156], [4.9578, 1.6526, 11.5682], [3.3052, 3.3052, -0.0], [4.9578, 4.9578, 1.6526], [3.3052, 3.3052, 3.3052], [4.9578, 4.9578, 4.9578], [3.3052, 3.3052, 6.6104], [4.9578, 4.9578, 8.263], [3.3052, 3.3052, 9.9156], [4.9578, 4.9578, 11.5682], [3.3052, 6.6104, -0.0], [4.9578, 8.263, 1.6526], [3.3052, 6.6104, 3.3052], [4.9578, 8.263, 4.9578], [3.3052, 6.6104, 6.6104], [4.9578, 8.263, 8.263], [3.3052, 6.6104, 9.9156], [4.9578, 8.263, 11.5682], [3.3052, 9.9156, -0.0], [4.9578, 11.5682, 1.6526], [3.3052, 9.9156, 3.3052], [4.9578, 11.5682, 4.9578], [3.3052, 9.9156, 6.6104], [4.9578, 11.5682, 8.263], [3.3052, 9.9156, 9.9156], [4.9578, 11.5682, 11.5682], [6.6104, -0.0, -0.0], [8.263, 1.6526, 1.6526], [6.6104, -0.0, 3.3052], [8.263, 1.6526, 4.9578], [6.6104, -0.0, 6.6104], [8.263, 1.6526, 8.263], [6.6104, -0.0, 9.9156], [8.263, 1.6526, 11.5682], [6.6104, 3.3052, -0.0], [8.263, 4.9578, 1.6526], [6.6104, 3.3052, 3.3052], [8.263, 4.9578, 4.9578], [6.6104, 3.3052, 6.6104], [8.263, 4.9578, 8.263], [6.6104, 3.3052, 9.9156], [8.263, 4.9578, 11.5682], [6.6104, 6.6104, -0.0], [8.263, 8.263, 1.6526], [6.6104, 6.6104, 3.3052], [8.263, 8.263, 4.9578], [6.6104, 6.6104, 6.6104], [8.263, 8.263, 8.263], [6.6104, 6.6104, 9.9156], [8.263, 8.263, 11.5682], [6.6104, 9.9156, -0.0], [8.263, 11.5682, 1.6526], [6.6104, 9.9156, 3.3052], [8.263, 11.5682, 4.9578], [6.6104, 9.9156, 6.6104], [8.263, 11.5682, 8.263], [6.6104, 9.9156, 9.9156], [8.263, 11.5682, 11.5682], [9.9156, -0.0, -0.0], [11.5682, 1.6526, 1.6526], [9.9156, -0.0, 3.3052], [11.5682, 1.6526, 4.9578], [9.9156, -0.0, 6.6104], [11.5682, 1.6526, 8.263], [9.9156, -0.0, 9.9156], [11.5682, 1.6526, 11.5682], [9.9156, 3.3052, -0.0], [11.5682, 4.9578, 1.6526], [9.9156, 3.3052, 3.3052], [11.5682, 4.9578, 4.9578], [9.9156, 3.3052, 6.6104], [11.5682, 4.9578, 8.263], [9.9156, 3.3052, 9.9156], [11.5682, 4.9578, 11.5682], [9.9156, 6.6104, -0.0], [11.5682, 8.263, 1.6526], [9.9156, 6.6104, 3.3052], [11.5682, 8.263, 4.9578], [9.9156, 6.6104, 6.6104], [11.5682, 8.263, 8.263], [9.9156, 6.6104, 9.9156], [11.5682, 8.263, 11.5682], [9.9156, 9.9156, -0.0], [11.5682, 11.5682, 1.6526], [9.9156, 9.9156, 3.3052], [11.5682, 11.5682, 4.9578], [9.9156, 9.9156, 6.6104], [11.5682, 11.5682, 8.263], [9.9156, 9.9156, 9.9156], [11.5682, 11.5682, 11.5682]]}}, {"cell": "grain with one Ca", "site": "in place of one Ta, 14 neighbours at 2.99–3.34 Å and the next at 4.68", "energy_from_the_grain_eV": 0.0, "k_mesh": [4, 4, 4], "energy_eV": -1264746.5414366247, "stress_GPa": [[-0.8057, -0.0, -0.0], [-0.0, -0.8057, -0.0], [-0.0, -0.0, -0.8057]], "total_site_moment_bohr_magnetons": 0.0, "start_made_by": "relaxation in the learned potential PET-OMat", "start_angstrom": {"symbols": ["Ca", "Ta", "Ta", "Ta", "Ta", "Ta", "Ta", "Ta", "Ta", "Ta", "Ta", "Ta", "Ta", "Ta", "Ta", "Ta", "Ta", "Ta", "Ta", "Ta", "Ta", "Ta", "Ta", "Ta", "Ta", "Ta", "Ta", "Ta", "Ta", "Ta", "Ta", "Ta", "Ta", "Ta", "Ta", "Ta", "Ta", "Ta", "Ta", "Ta", "Ta", "Ta", "Ta", "Ta", "Ta", "Ta", "Ta", "Ta", "Ta", "Ta", "Ta", "Ta", "Ta", "Ta", "Ta", "Ta", "Ta", "Ta", "Ta", "Ta", "Ta", "Ta", "Ta", "Ta", "Ta", "Ta", "Ta", "Ta", "Ta", "Ta", "Ta", "Ta", "Ta", "Ta", "Ta", "Ta", "Ta", "Ta", "Ta", "Ta", "Ta", "Ta", "Ta", "Ta", "Ta", "Ta", "Ta", "Ta", "Ta", "Ta", "Ta", "Ta", "Ta", "Ta", "Ta", "Ta", "Ta", "Ta", "Ta", "Ta", "Ta", "Ta", "Ta", "Ta", "Ta", "Ta", "Ta", "Ta", "Ta", "Ta", "Ta", "Ta", "Ta", "Ta", "Ta", "Ta", "Ta", "Ta", "Ta", "Ta", "Ta", "Ta", "Ta", "Ta", "Ta", "Ta", "Ta", "Ta"], "cell": [[13.2208, 0.0, 0.0], [0.0, 13.2208, 0.0], [0.0, 0.0, 13.2208]], "positions": [[0.000457, 0.001355, 0.004553], [1.719874, 1.720772, 1.723969], [0.000457, 0.001355, 3.346349], [1.65401, 1.654908, 4.963807], [0.000457, 0.001355, 6.614953], [1.65401, 1.654908, 8.266098], [0.000457, 0.001355, 9.883557], [1.719874, 1.720772, 11.505936], [0.000457, 3.343151, 0.004553], [1.65401, 4.96061, 1.658105], [0.000457, 3.312517, 3.315715], [1.648787, 4.963636, 4.966833], [0.000457, 3.308429, 6.614953], [1.648787, 4.963636, 8.263072], [0.000457, 3.312517, 9.914191], [1.65401, 4.96061, 11.5718], [0.000457, 6.611755, 0.004553], [1.65401, 8.262901, 1.658105], [0.000457, 6.611755, 3.311627], [1.648787, 8.259875, 4.966833], [0.000457, 6.611755, 6.614953], [1.648787, 8.259875, 8.263072], [0.000457, 6.611755, 9.918279], [1.65401, 8.262901, 11.5718], [0.000457, 9.88036, 0.004553], [1.719874, 11.502739, 1.723969], [0.000457, 9.910994, 3.315715], [1.65401, 11.568603, 4.963807], [0.000457, 9.915082, 6.614953], [1.65401, 11.568603, 8.266098], [0.000457, 9.910994, 9.914191], [1.719874, 11.502739, 11.505936], [3.342253, 0.001355, 0.004553], [4.959712, 1.654908, 1.658105], [3.311619, 0.001355, 3.315715], [4.962738, 1.649685, 4.966833], [3.307531, 0.001355, 6.614953], [4.962738, 1.649685, 8.263072], [3.311619, 0.001355, 9.914191], [4.959712, 1.654908, 11.5718], [3.311619, 3.312517, 0.004553], [4.962738, 4.963636, 1.652882], [3.324175, 3.325073, 3.32827], [4.958927, 4.959826, 4.963023], [3.304248, 3.305146, 6.614953], [4.958927, 4.959826, 8.266883], [3.324175, 3.325073, 9.901635], [4.962738, 4.963636, 11.577023], [3.307531, 6.611755, 0.004553], [4.962738, 8.259875, 1.652882], [3.304248, 6.611755, 3.308343], [4.958927, 8.263685, 4.963023], [3.305257, 6.611755, 6.614953], [4.958927, 8.263685, 8.266883], [3.304248, 6.611755, 9.921562], [4.962738, 8.259875, 11.577023], [3.311619, 9.910994, 0.004553], [4.959712, 11.568603, 1.658105], [3.324175, 9.898438, 3.32827], [4.962738, 11.573826, 4.966833], [3.304248, 9.918365, 6.614953], [4.962738, 11.573826, 8.263072], [3.324175, 9.898438, 9.901635], [4.959712, 11.568603, 11.5718], [6.610857, 0.001355, 0.004553], [8.262003, 1.654908, 1.658105], [6.610857, 0.001355, 3.311627], [8.258977, 1.649685, 4.966833], [6.610857, 0.001355, 6.614953], [8.258977, 1.649685, 8.263072], [6.610857, 0.001355, 9.918279], [8.262003, 1.654908, 11.5718], [6.610857, 3.308429, 0.004553], [8.258977, 4.963636, 1.652882], [6.610857, 3.305146, 3.308343], [8.262787, 4.959826, 4.963023], [6.610857, 3.306155, 6.614953], [8.262787, 4.959826, 8.266883], [6.610857, 3.305146, 9.921562], [8.258977, 4.963636, 11.577023], [6.610857, 6.611755, 0.004553], [8.258977, 8.259875, 1.652882], [6.610857, 6.611755, 3.309352], [8.262787, 8.263685, 4.963023], [6.610857, 6.611755, 6.614953], [8.262787, 8.263685, 8.266883], [6.610857, 6.611755, 9.920553], [8.258977, 8.259875, 11.577023], [6.610857, 9.915082, 0.004553], [8.262003, 11.568603, 1.658105], [6.610857, 9.918365, 3.308343], [8.258977, 11.573826, 4.966833], [6.610857, 9.917356, 6.614953], [8.258977, 11.573826, 8.263072], [6.610857, 9.918365, 9.921562], [8.262003, 11.568603, 11.5718], [9.879461, 0.001355, 0.004553], [11.501841, 1.720772, 1.723969], [9.910095, 0.001355, 3.315715], [11.567705, 1.654908, 4.963807], [9.914183, 0.001355, 6.614953], [11.567705, 1.654908, 8.266098], [9.910095, 0.001355, 9.914191], [11.501841, 1.720772, 11.505936], [9.910095, 3.312517, 0.004553], [11.567705, 4.96061, 1.658105], [9.89754, 3.325073, 3.32827], [11.572928, 4.963636, 4.966833], [9.917467, 3.305146, 6.614953], [11.572928, 4.963636, 8.263072], [9.89754, 3.325073, 9.901635], [11.567705, 4.96061, 11.5718], [9.914183, 6.611755, 0.004553], [11.567705, 8.262901, 1.658105], [9.917467, 6.611755, 3.308343], [11.572928, 8.259875, 4.966833], [9.916458, 6.611755, 6.614953], [11.572928, 8.259875, 8.263072], [9.917467, 6.611755, 9.921562], [11.567705, 8.262901, 11.5718], [9.910095, 9.910994, 0.004553], [11.501841, 11.502739, 1.723969], [9.89754, 9.898438, 3.32827], [11.567705, 11.568603, 4.963807], [9.917467, 9.918365, 6.614953], [11.567705, 11.568603, 8.266098], [9.89754, 9.898438, 9.901635], [11.501841, 11.502739, 11.505936]]}, "relaxed_by_dft_angstrom": {"symbols": ["Ca", "Ta", "Ta", "Ta", "Ta", "Ta", "Ta", "Ta", "Ta", "Ta", "Ta", "Ta", "Ta", "Ta", "Ta", "Ta", "Ta", "Ta", "Ta", "Ta", "Ta", "Ta", "Ta", "Ta", "Ta", "Ta", "Ta", "Ta", "Ta", "Ta", "Ta", "Ta", "Ta", "Ta", "Ta", "Ta", "Ta", "Ta", "Ta", "Ta", "Ta", "Ta", "Ta", "Ta", "Ta", "Ta", "Ta", "Ta", "Ta", "Ta", "Ta", "Ta", "Ta", "Ta", "Ta", "Ta", "Ta", "Ta", "Ta", "Ta", "Ta", "Ta", "Ta", "Ta", "Ta", "Ta", "Ta", "Ta", "Ta", "Ta", "Ta", "Ta", "Ta", "Ta", "Ta", "Ta", "Ta", "Ta", "Ta", "Ta", "Ta", "Ta", "Ta", "Ta", "Ta", "Ta", "Ta", "Ta", "Ta", "Ta", "Ta", "Ta", "Ta", "Ta", "Ta", "Ta", "Ta", "Ta", "Ta", "Ta", "Ta", "Ta", "Ta", "Ta", "Ta", "Ta", "Ta", "Ta", "Ta", "Ta", "Ta", "Ta", "Ta", "Ta", "Ta", "Ta", "Ta", "Ta", "Ta", "Ta", "Ta", "Ta", "Ta", "Ta", "Ta", "Ta", "Ta", "Ta"], "cell": [[13.2208, 0.0, 0.0], [0.0, 13.2208, 0.0], [0.0, 0.0, 13.2208]], "positions": [[0.000457, 0.001355, 0.004553], [1.728007, 1.728905, 1.732102], [0.000457, 0.001355, 3.346837], [1.65589, 1.656789, 4.968626], [0.000457, 0.001355, 6.614953], [1.65589, 1.656789, 8.26128], [0.000457, 0.001355, 9.883068], [1.728007, 1.728905, 11.497803], [0.000457, 3.34364, 0.004553], [1.65589, 4.965428, 1.659986], [0.000457, 3.312475, 3.315672], [1.64787, 4.964173, 4.96737], [0.000457, 3.311021, 6.614953], [1.64787, 4.964173, 8.262535], [0.000457, 3.312475, 9.914233], [1.65589, 4.965428, 11.56992], [0.000457, 6.611755, 0.004553], [1.65589, 8.258082, 1.659986], [0.000457, 6.611755, 3.314218], [1.64787, 8.259338, 4.96737], [0.000457, 6.611755, 6.614953], [1.64787, 8.259338, 8.262535], [0.000457, 6.611755, 9.915687], [1.65589, 8.258082, 11.56992], [0.000457, 9.879871, 0.004553], [1.728007, 11.494606, 1.732102], [0.000457, 9.911036, 3.315672], [1.65589, 11.566722, 4.968626], [0.000457, 9.91249, 6.614953], [1.65589, 11.566722, 8.26128], [0.000457, 9.911036, 9.914233], [1.728007, 11.494606, 11.497803], [3.342742, 0.001355, 0.004553], [4.96453, 1.656789, 1.659986], [3.311577, 0.001355, 3.315672], [4.963275, 1.648768, 4.96737], [3.310123, 0.001355, 6.614953], [4.963275, 1.648768, 8.262535], [3.311577, 0.001355, 9.914233], [4.96453, 1.656789, 11.56992], [3.311577, 3.312475, 0.004553], [4.963275, 4.964173, 1.651965], [3.325889, 3.326787, 3.329985], [4.958304, 4.959202, 4.962399], [3.301496, 3.302394, 6.614953], [4.958304, 4.959202, 8.267506], [3.325889, 3.326787, 9.899921], [4.963275, 4.964173, 11.57794], [3.310123, 6.611755, 0.004553], [4.963275, 8.259338, 1.651965], [3.301496, 6.611755, 3.305591], [4.958304, 8.264309, 4.962399], [3.316266, 6.611755, 6.614953], [4.958304, 8.264309, 8.267506], [3.301496, 6.611755, 9.924314], [4.963275, 8.259338, 11.57794], [3.311577, 9.911036, 0.004553], [4.96453, 11.566722, 1.659986], [3.325889, 9.896724, 3.329985], [4.963275, 11.574743, 4.96737], [3.301496, 9.921117, 6.614953], [4.963275, 11.574743, 8.262535], [3.325889, 9.896724, 9.899921], [4.96453, 11.566722, 11.56992], [6.610857, 0.001355, 0.004553], [8.257184, 1.656789, 1.659986], [6.610857, 0.001355, 3.314218], [8.25844, 1.648768, 4.96737], [6.610857, 0.001355, 6.614953], [8.25844, 1.648768, 8.262535], [6.610857, 0.001355, 9.915687], [8.257184, 1.656789, 11.56992], [6.610857, 3.311021, 0.004553], [8.25844, 4.964173, 1.651965], [6.610857, 3.302394, 3.305591], [8.263411, 4.959202, 4.962399], [6.610857, 3.317164, 6.614953], [8.263411, 4.959202, 8.267506], [6.610857, 3.302394, 9.924314], [8.25844, 4.964173, 11.57794], [6.610857, 6.611755, 0.004553], [8.25844, 8.259338, 1.651965], [6.610857, 6.611755, 3.320362], [8.263411, 8.264309, 4.962399], [6.610857, 6.611755, 6.614953], [8.263411, 8.264309, 8.267506], [6.610857, 6.611755, 9.909544], [8.25844, 8.259338, 11.57794], [6.610857, 9.91249, 0.004553], [8.257184, 11.566722, 1.659986], [6.610857, 9.921117, 3.305591], [8.25844, 11.574743, 4.96737], [6.610857, 9.906347, 6.614953], [8.25844, 11.574743, 8.262535], [6.610857, 9.921117, 9.924314], [8.257184, 11.566722, 11.56992], [9.878973, 0.001355, 0.004553], [11.493708, 1.728905, 1.732102], [9.910138, 0.001355, 3.315672], [11.565824, 1.656789, 4.968626], [9.911592, 0.001355, 6.614953], [11.565824, 1.656789, 8.26128], [9.910138, 0.001355, 9.914233], [11.493708, 1.728905, 11.497803], [9.910138, 3.312475, 0.004553], [11.565824, 4.965428, 1.659986], [9.895825, 3.326787, 3.329985], [11.573845, 4.964173, 4.96737], [9.920219, 3.302394, 6.614953], [11.573845, 4.964173, 8.262535], [9.895825, 3.326787, 9.899921], [11.565824, 4.965428, 11.56992], [9.911592, 6.611755, 0.004553], [11.565824, 8.258082, 1.659986], [9.920219, 6.611755, 3.305591], [11.573845, 8.259338, 4.96737], [9.905448, 6.611755, 6.614953], [11.573845, 8.259338, 8.262535], [9.920219, 6.611755, 9.924314], [11.565824, 8.258082, 11.56992], [9.910138, 9.911036, 0.004553], [11.493708, 11.494606, 1.732102], [9.895825, 9.896724, 3.329985], [11.565824, 11.566722, 4.968626], [9.920219, 9.921117, 6.614953], [11.565824, 11.566722, 8.26128], [9.895825, 9.896724, 9.899921], [11.493708, 11.494606, 11.497803]]}}, {"cell": "clean Σ11(332) tilt boundary", "k_mesh": [4, 6, 1], "energy_eV": -795537.3763485311, "stress_GPa": [[-1.1712, 0.0, -0.0], [0.0, -0.2354, -0.0], [-0.0, -0.0, 0.5971]], "total_site_moment_bohr_magnetons": 0.0, "start_made_by": "relaxation in the learned potential PET-OMat", "start_angstrom": {"symbols": ["Ta", "Ta", "Ta", "Ta", "Ta", "Ta", "Ta", "Ta", "Ta", "Ta", "Ta", "Ta", "Ta", "Ta", "Ta", "Ta", "Ta", "Ta", "Ta", "Ta", "Ta", "Ta", "Ta", "Ta", "Ta", "Ta", "Ta", "Ta", "Ta", "Ta", "Ta", "Ta", "Ta", "Ta", "Ta", "Ta", "Ta", "Ta", "Ta", "Ta", "Ta", "Ta", "Ta", "Ta", "Ta", "Ta", "Ta", "Ta", "Ta", "Ta", "Ta", "Ta", "Ta", "Ta", "Ta", "Ta", "Ta", "Ta", "Ta", "Ta", "Ta", "Ta", "Ta", "Ta", "Ta", "Ta", "Ta", "Ta", "Ta", "Ta", "Ta", "Ta", "Ta", "Ta", "Ta", "Ta", "Ta", "Ta", "Ta", "Ta"], "cell": [[9.348517, -0.0, 0.0], [0.0, 5.481054, 0.0], [0.0, 0.0, 28.438871]], "positions": [[5.85317, 3.288017, 21.998238], [8.190299, 1.697845, 22.157247], [5.85317, 0.303761, 23.309575], [8.190299, 4.204985, 23.75922], [5.85317, 2.772866, 24.645534], [8.190299, 1.244891, 25.220324], [5.85317, 5.255271, 26.006333], [8.190299, 3.755041, 26.669525], [5.85317, 2.259734, 27.398179], [8.190299, 0.774273, 28.089296], [1.178911, 4.753083, 0.368578], [3.51604, 3.267622, 1.059695], [1.178911, 1.772315, 1.788349], [3.51604, 0.272085, 2.45154], [1.178911, 4.282465, 3.23755], [3.51604, 2.75449, 3.81234], [1.178911, 1.322371, 4.698653], [3.51604, 5.223596, 5.148298], [1.178911, 3.829511, 6.300626], [3.51604, 2.239339, 6.459635], [5.85317, 0.54749, 20.679071], [3.51604, 4.438372, 20.520062], [5.85317, 3.044288, 19.367734], [3.51604, 1.464458, 18.918089], [5.85317, 0.032339, 18.031776], [3.51604, 3.985418, 17.456985], [5.85317, 2.514744, 16.670976], [3.51604, 1.014514, 16.007784], [5.85317, 5.000261, 15.27913], [3.51604, 3.5148, 14.588013], [5.85317, 2.012556, 13.86986], [3.51604, 0.527095, 13.178743], [5.85317, 4.512842, 12.450089], [3.51604, 3.012612, 11.786898], [5.85317, 1.541938, 11.000888], [3.51604, 5.495017, 10.426098], [5.85317, 4.062898, 9.539785], [3.51604, 2.483068, 9.09014], [5.85317, 1.088984, 7.937812], [3.51604, 4.979866, 7.778803], [1.178911, 3.288017, 21.998238], [3.51604, 1.697845, 22.157247], [1.178911, 0.303761, 23.309575], [3.51604, 4.204985, 23.75922], [1.178911, 2.772866, 24.645534], [3.51604, 1.244891, 25.220324], [1.178911, 5.255271, 26.006333], [3.51604, 3.755041, 26.669525], [1.178911, 2.259734, 27.398179], [3.51604, 0.774273, 28.089296], [5.85317, 4.753083, 0.368578], [8.190299, 3.267622, 1.059695], [5.85317, 1.772315, 1.788349], [8.190299, 0.272085, 2.45154], [5.85317, 4.282465, 3.23755], [8.190299, 2.75449, 3.81234], [5.85317, 1.322371, 4.698653], [8.190299, 5.223596, 5.148298], [5.85317, 3.829511, 6.300626], [8.190299, 2.239339, 6.459635], [1.178911, 0.54749, 20.679071], [8.190299, 4.438372, 20.520062], [1.178911, 3.044288, 19.367734], [8.190299, 1.464458, 18.918089], [1.178911, 0.032339, 18.031776], [8.190299, 3.985418, 17.456985], [1.178911, 2.514744, 16.670976], [8.190299, 1.014514, 16.007784], [1.178911, 5.000261, 15.27913], [8.190299, 3.5148, 14.588013], [1.178911, 2.012556, 13.86986], [8.190299, 0.527095, 13.178743], [1.178911, 4.512842, 12.450089], [8.190299, 3.012612, 11.786898], [1.178911, 1.541938, 11.000888], [8.190299, 5.495017, 10.426098], [1.178911, 4.062898, 9.539785], [8.190299, 2.483068, 9.09014], [1.178911, 1.088984, 7.937812], [8.190299, 4.979866, 7.778803]]}, "relaxed_by_dft_angstrom": {"symbols": ["Ta", "Ta", "Ta", "Ta", "Ta", "Ta", "Ta", "Ta", "Ta", "Ta", "Ta", "Ta", "Ta", "Ta", "Ta", "Ta", "Ta", "Ta", "Ta", "Ta", "Ta", "Ta", "Ta", "Ta", "Ta", "Ta", "Ta", "Ta", "Ta", "Ta", "Ta", "Ta", "Ta", "Ta", "Ta", "Ta", "Ta", "Ta", "Ta", "Ta", "Ta", "Ta", "Ta", "Ta", "Ta", "Ta", "Ta", "Ta", "Ta", "Ta", "Ta", "Ta", "Ta", "Ta", "Ta", "Ta", "Ta", "Ta", "Ta", "Ta", "Ta", "Ta", "Ta", "Ta", "Ta", "Ta", "Ta", "Ta", "Ta", "Ta", "Ta", "Ta", "Ta", "Ta", "Ta", "Ta", "Ta", "Ta", "Ta", "Ta"], "cell": [[9.348517, 0.0, 0.0], [0.0, 5.481054, 0.0], [0.0, 0.0, 28.438871]], "positions": [[5.85317, 3.276907, 22.007312], [8.190299, 1.690925, 22.125969], [5.85317, 0.286751, 23.280063], [8.190299, 4.209502, 23.778379], [5.85317, 2.76092, 24.634595], [8.190299, 1.24872, 25.24678], [5.85317, 5.25203, 25.992654], [8.190299, 3.761861, 26.69059], [5.85317, 2.259478, 27.392755], [8.190299, 0.776285, 28.102519], [1.178911, 4.751072, 0.355355], [3.51604, 3.267878, 1.065118], [1.178911, 1.765496, 1.767283], [3.51604, 0.275326, 2.46522], [1.178911, 4.278636, 3.211094], [3.51604, 2.766436, 3.823278], [1.178911, 1.317854, 4.679494], [3.51604, 5.240605, 5.17781], [1.178911, 3.836431, 6.331905], [3.51604, 2.250449, 6.450561], [5.85317, 0.53638, 20.669997], [3.51604, 4.431452, 20.55134], [5.85317, 3.027278, 19.397246], [3.51604, 1.468975, 18.89893], [5.85317, 0.020393, 18.042714], [3.51604, 3.989247, 17.430529], [5.85317, 2.511503, 16.684655], [3.51604, 1.021334, 15.986719], [5.85317, 5.000005, 15.284554], [3.51604, 3.516812, 14.57479], [5.85317, 2.010545, 13.883083], [3.51604, 0.527351, 13.17332], [5.85317, 4.506023, 12.471155], [3.51604, 3.015853, 11.773218], [5.85317, 1.538109, 11.027344], [3.51604, 5.506963, 10.41516], [5.85317, 4.058381, 9.558944], [3.51604, 2.500078, 9.060628], [5.85317, 1.095904, 7.906533], [3.51604, 4.990976, 7.787877], [1.178911, 3.276907, 22.007312], [3.51604, 1.690925, 22.125969], [1.178911, 0.286751, 23.280063], [3.51604, 4.209502, 23.778379], [1.178911, 2.76092, 24.634595], [3.51604, 1.24872, 25.24678], [1.178911, 5.25203, 25.992654], [3.51604, 3.761861, 26.69059], [1.178911, 2.259478, 27.392755], [3.51604, 0.776285, 28.102519], [5.85317, 4.751072, 0.355355], [8.190299, 3.267878, 1.065118], [5.85317, 1.765496, 1.767283], [8.190299, 0.275326, 2.46522], [5.85317, 4.278636, 3.211094], [8.190299, 2.766436, 3.823278], [5.85317, 1.317854, 4.679494], [8.190299, 5.240605, 5.17781], [5.85317, 3.836431, 6.331905], [8.190299, 2.250449, 6.450561], [1.178911, 0.53638, 20.669997], [8.190299, 4.431452, 20.55134], [1.178911, 3.027278, 19.397246], [8.190299, 1.468975, 18.89893], [1.178911, 0.020393, 18.042714], [8.190299, 3.989247, 17.430529], [1.178911, 2.511503, 16.684655], [8.190299, 1.021334, 15.986719], [1.178911, 5.000005, 15.284554], [8.190299, 3.516812, 14.57479], [1.178911, 2.010545, 13.883083], [8.190299, 0.527351, 13.17332], [1.178911, 4.506023, 12.471155], [8.190299, 3.015853, 11.773218], [1.178911, 1.538109, 11.027344], [8.190299, 5.506963, 10.41516], [1.178911, 4.058381, 9.558944], [8.190299, 2.500078, 9.060628], [1.178911, 1.095904, 7.906533], [8.190299, 4.990976, 7.787877]]}}, {"cell": "Σ11(332) tilt boundary with one Ca", "site": "in place of one Ta, with the grains slid, 12 neighbours at 2.99–3.34 Å and the next at 3.80", "energy_from_the_grain_eV": -1.504, "k_mesh": [4, 6, 1], "energy_eV": -787412.9087779531, "stress_GPa": [[-2.0177, -0.0, -0.0], [-0.0, -1.3065, 0.3013], [-0.0, 0.3013, -1.2369]], "total_site_moment_bohr_magnetons": 0.0, "start_made_by": "relaxation in the learned potential PET-OMat", "start_angstrom": {"symbols": ["Ta", "Ta", "Ta", "Ta", "Ta", "Ta", "Ta", "Ta", "Ta", "Ta", "Ta", "Ta", "Ta", "Ta", "Ta", "Ta", "Ta", "Ta", "Ta", "Ta", "Ta", "Ta", "Ta", "Ta", "Ta", "Ta", "Ta", "Ta", "Ta", "Ta", "Ta", "Ta", "Ta", "Ta", "Ta", "Ta", "Ta", "Ta", "Ta", "Ta", "Ta", "Ta", "Ta", "Ta", "Ta", "Ta", "Ta", "Ta", "Ta", "Ta", "Ta", "Ta", "Ta", "Ta", "Ta", "Ta", "Ta", "Ta", "Ta", "Ta", "Ta", "Ta", "Ta", "Ta", "Ta", "Ta", "Ta", "Ta", "Ta", "Ta", "Ta", "Ta", "Ta", "Ta", "Ca", "Ta", "Ta", "Ta", "Ta", "Ta"], "cell": [[9.348517, 0.0, 0.0], [0.0, 5.481054, 0.0], [0.0, 0.0, 28.438871]], "positions": [[5.856869, 2.963721, 22.270132], [8.193196, 1.399221, 21.741677], [5.856869, 0.482056, 23.534929], [8.193995, 4.392117, 23.336135], [5.856869, 3.319511, 24.869779], [8.194021, 1.746903, 24.968558], [5.856869, 5.868071, 26.166051], [8.193933, 4.292355, 26.588734], [5.856869, 2.863043, 27.497359], [8.193119, 1.328352, 28.054879], [1.18261, 5.345366, 0.395735], [3.520757, 3.844865, 1.052735], [1.18261, 2.350174, 1.763929], [3.521472, 0.873106, 2.481574], [1.18261, 4.847395, 3.150927], [3.528385, 3.383536, 3.883381], [1.18261, 1.864756, 4.557713], [3.528888, 5.885778, 5.300104], [1.18261, 4.384463, 6.017145], [3.515173, 2.891426, 6.629587], [5.856869, -0.052206, 20.911934], [3.520702, 3.91236, 20.3576], [5.856869, 2.422406, 19.590064], [3.521327, 0.943221, 18.872381], [5.856869, -0.57072, 18.180425], [3.528182, 3.435907, 17.457233], [5.856869, 1.926431, 16.775509], [3.529627, 0.445546, 16.061901], [5.856869, 4.427553, 15.359422], [3.516337, 2.92404, 14.700865], [5.856869, 1.449281, 13.883274], [3.540102, -0.118718, 13.340799], [5.856869, 3.957977, 12.390849], [3.625592, 2.329828, 12.056207], [5.856869, 0.904405, 10.699544], [3.439879, 4.779497, 10.665024], [5.856869, 3.929781, 9.020155], [3.619002, 2.320788, 9.252626], [5.856869, 1.426205, 7.456244], [3.543, 5.340788, 8.013501], [1.18261, 2.962436, 22.269839], [3.520541, 1.399221, 21.741677], [1.18261, 0.481518, 23.534765], [3.519743, 4.392117, 23.336135], [1.18261, 3.319084, 24.869654], [3.519717, 1.746903, 24.968558], [1.18261, 5.867228, 26.165808], [3.519805, 4.292355, 26.588734], [1.18261, 2.86157, 27.497434], [3.520619, 1.328352, 28.054879], [5.856869, 5.346669, 0.39604], [8.19298, 3.844865, 1.052735], [5.856869, 2.352172, 1.766001], [8.192266, 0.873106, 2.481574], [5.856869, 4.853148, 3.157631], [8.185353, 3.383536, 3.883381], [5.856869, 1.871681, 4.575922], [8.184849, 5.885778, 5.300104], [5.856869, 4.392911, 6.037364], [8.198565, 2.891426, 6.629587], [1.18261, -0.053501, 20.911903], [8.193035, 3.91236, 20.3576], [1.18261, 2.420758, 19.591462], [8.192411, 0.943221, 18.872381], [1.18261, -0.576381, 18.186349], [8.185555, 3.435907, 17.457233], [1.18261, 1.919557, 16.793255], [8.184111, 0.445546, 16.061901], [1.18261, 4.420814, 15.375822], [8.1974, 2.92404, 14.700865], [1.18261, 1.4368, 13.957056], [8.173635, -0.118718, 13.340799], [1.18261, 3.949564, 12.563208], [8.088146, 2.329828, 12.056207], [1.18261, 1.260182, 10.714651], [8.273858, 4.779497, 10.665024], [1.18261, 3.929939, 8.834046], [8.094735, 2.320788, 9.252626], [1.18261, 1.410593, 7.386278], [8.170737, 5.340788, 8.013501]]}, "relaxed_by_dft_angstrom": {"symbols": ["Ta", "Ta", "Ta", "Ta", "Ta", "Ta", "Ta", "Ta", "Ta", "Ta", "Ta", "Ta", "Ta", "Ta", "Ta", "Ta", "Ta", "Ta", "Ta", "Ta", "Ta", "Ta", "Ta", "Ta", "Ta", "Ta", "Ta", "Ta", "Ta", "Ta", "Ta", "Ta", "Ta", "Ta", "Ta", "Ta", "Ta", "Ta", "Ta", "Ta", "Ta", "Ta", "Ta", "Ta", "Ta", "Ta", "Ta", "Ta", "Ta", "Ta", "Ta", "Ta", "Ta", "Ta", "Ta", "Ta", "Ta", "Ta", "Ta", "Ta", "Ta", "Ta", "Ta", "Ta", "Ta", "Ta", "Ta", "Ta", "Ta", "Ta", "Ta", "Ta", "Ta", "Ta", "Ca", "Ta", "Ta", "Ta", "Ta", "Ta"], "cell": [[9.348517, 0.0, 0.0], [0.0, 5.481054, 0.0], [0.0, 0.0, 28.438871]], "positions": [[5.856869, 2.967812, 22.279019], [8.193387, 1.415592, 21.760129], [5.856869, 0.489075, 23.553882], [8.193269, 4.389546, 23.359498], [5.856869, 3.291245, 24.871258], [8.192739, 1.709283, 24.953263], [5.856869, 5.822984, 26.149635], [8.193469, 4.267071, 26.585996], [5.856869, 2.831696, 27.47633], [8.193828, 1.320565, 28.067437], [1.18261, 5.330261, 0.385493], [3.518831, 3.846622, 1.065034], [1.18261, 2.347609, 1.769363], [3.519867, 0.869964, 2.476648], [1.18261, 4.845477, 3.157091], [3.526842, 3.3654, 3.87336], [1.18261, 1.854854, 4.561982], [3.530251, 5.862757, 5.266607], [1.18261, 4.37349, 5.969571], [3.527214, 2.8838, 6.634363], [5.856869, -0.04411, 20.930974], [3.518461, 3.929625, 20.310792], [5.856869, 2.440438, 19.572887], [3.519066, 0.947075, 18.878858], [5.856869, -0.554678, 18.186434], [3.525725, 3.436492, 17.481406], [5.856869, 1.930928, 16.784089], [3.529726, 0.446612, 16.084245], [5.856869, 4.430549, 15.379063], [3.526371, 2.94079, 14.715515], [5.856869, 1.455479, 13.897096], [3.543705, -0.08821, 13.336596], [5.856869, 3.98606, 12.37598], [3.620426, 2.358269, 12.074663], [5.856869, 0.963471, 10.68021], [3.472288, 4.759667, 10.670265], [5.856869, 3.92165, 9.033885], [3.59795, 2.310337, 9.26373], [5.856869, 1.406144, 7.470872], [3.546591, 5.339344, 8.00837], [1.18261, 2.966675, 22.279498], [3.520351, 1.415592, 21.760129], [1.18261, 0.490049, 23.553938], [3.520468, 4.389546, 23.359498], [1.18261, 3.285131, 24.870823], [3.520998, 1.709283, 24.953263], [1.18261, 5.8238, 26.146238], [3.520269, 4.267071, 26.585996], [1.18261, 2.82933, 27.474223], [3.519909, 1.320565, 28.067437], [5.856869, 5.331532, 0.387602], [8.194907, 3.846622, 1.065034], [5.856869, 2.349016, 1.773863], [8.19387, 0.869964, 2.476648], [5.856869, 4.851202, 3.161933], [8.186895, 3.3654, 3.87336], [5.856869, 1.865058, 4.573462], [8.183486, 5.862757, 5.266607], [5.856869, 4.374303, 5.987324], [8.186524, 2.8838, 6.634363], [1.18261, -0.044742, 20.93166], [8.195276, 3.929625, 20.310792], [1.18261, 2.438487, 19.574575], [8.194671, 0.947075, 18.878858], [1.18261, -0.559304, 18.188543], [8.188013, 3.436492, 17.481406], [1.18261, 1.920893, 16.791975], [8.184012, 0.446612, 16.084245], [1.18261, 4.429606, 15.38126], [8.187366, 2.94079, 14.715515], [1.18261, 1.472287, 13.944796], [8.170033, -0.08821, 13.336596], [1.18261, 4.017162, 12.534928], [8.093311, 2.358269, 12.074663], [1.18261, 1.273553, 10.692723], [8.24145, 4.759667, 10.670265], [1.18261, 3.990313, 8.820471], [8.115788, 2.310337, 9.26373], [1.18261, 1.42226, 7.418114], [8.167146, 5.339344, 8.00837]]}}, {"cell": "clean Σ5(310) tilt boundary", "k_mesh": [3, 3, 2], "energy_eV": -1073966.1591123475, "stress_GPa": [[4.445, -0.6152, -0.0], [-0.6152, 2.4712, -0.0], [-0.0, -0.0, -0.3537]], "total_site_moment_bohr_magnetons": 0.0, "start_made_by": "relaxation in the learned potential PET-OMat", "start_angstrom": {"symbols": ["Ta", "Ta", "Ta", "Ta", "Ta", "Ta", "Ta", "Ta", "Ta", "Ta", "Ta", "Ta", "Ta", "Ta", "Ta", "Ta", "Ta", "Ta", "Ta", "Ta", "Ta", "Ta", "Ta", "Ta", "Ta", "Ta", "Ta", "Ta", "Ta", "Ta", "Ta", "Ta", "Ta", "Ta", "Ta", "Ta", "Ta", "Ta", "Ta", "Ta", "Ta", "Ta", "Ta", "Ta", "Ta", "Ta", "Ta", "Ta", "Ta", "Ta", "Ta", "Ta", "Ta", "Ta", "Ta", "Ta", "Ta", "Ta", "Ta", "Ta", "Ta", "Ta", "Ta", "Ta", "Ta", "Ta", "Ta", "Ta", "Ta", "Ta", "Ta", "Ta", "Ta", "Ta", "Ta", "Ta", "Ta", "Ta", "Ta", "Ta", "Ta", "Ta", "Ta", "Ta", "Ta", "Ta", "Ta", "Ta", "Ta", "Ta", "Ta", "Ta", "Ta", "Ta", "Ta", "Ta", "Ta", "Ta", "Ta", "Ta", "Ta", "Ta", "Ta", "Ta", "Ta", "Ta", "Ta", "Ta"], "cell": [[9.9156, 0.0, 0.0], [0.0, 10.45196, 0.0], [0.0, 0.0, 19.384134]], "positions": [[1.905677, 3.169323, 15.113275], [3.270764, 1.072866, 16.340495], [3.306898, 4.195458, 17.277204], [1.675744, 2.128927, 18.342843], [9.922451, 0.007897, 19.390489], [3.295758, 3.112848, 1.054], [1.664604, 1.046316, 2.11964], [1.700738, 4.168909, 3.056348], [3.065825, 2.072451, 4.283569], [1.079377, 0.556333, 13.975636], [4.097064, 3.685856, 12.748415], [2.480598, 1.582468, 11.811707], [2.502044, 4.741917, 10.746067], [0.833151, 2.620887, 9.698422], [2.469458, 0.499858, 8.650776], [2.490904, 3.659306, 7.585136], [0.874438, 1.555919, 6.648428], [3.892125, 4.685441, 5.421208], [3.558277, 8.395303, 15.113275], [4.923364, 6.298846, 16.340495], [4.959498, 9.421438, 17.277204], [3.328344, 7.354907, 18.342843], [1.659451, 5.233877, 19.390489], [4.948358, 8.338828, 1.054], [3.317204, 6.272296, 2.11964], [3.353338, 9.394889, 3.056348], [4.718425, 7.298431, 4.283569], [2.731977, 5.782313, 13.975636], [5.749664, 8.911836, 12.748415], [4.133198, 6.808448, 11.811707], [4.154644, 9.967897, 10.746067], [2.485751, 7.846867, 9.698422], [4.122058, 5.725838, 8.650776], [4.143504, 8.885286, 7.585136], [2.527038, 6.781899, 6.648428], [5.544725, 9.911421, 5.421208], [5.210877, 3.169323, 15.113275], [6.575964, 1.072866, 16.340495], [6.612098, 4.195458, 17.277204], [4.980944, 2.128927, 18.342843], [3.312051, 0.007897, 19.390489], [6.600958, 3.112848, 1.054], [4.969804, 1.046316, 2.11964], [5.005938, 4.168909, 3.056348], [6.371025, 2.072451, 4.283569], [4.384577, 0.556333, 13.975636], [7.402264, 3.685856, 12.748415], [5.785798, 1.582468, 11.811707], [5.807244, 4.741917, 10.746067], [4.138351, 2.620887, 9.698422], [5.774658, 0.499858, 8.650776], [5.796104, 3.659306, 7.585136], [4.179638, 1.555919, 6.648428], [7.197325, 4.685441, 5.421208], [6.863477, 8.395303, 15.113275], [8.228564, 6.298846, 16.340495], [8.264698, 9.421438, 17.277204], [6.633544, 7.354907, 18.342843], [4.964651, 5.233877, 19.390489], [8.253558, 8.338828, 1.054], [6.622404, 6.272296, 2.11964], [6.658538, 9.394889, 3.056348], [8.023625, 7.298431, 4.283569], [6.037177, 5.782313, 13.975636], [9.054864, 8.911836, 12.748415], [7.438398, 6.808448, 11.811707], [7.459844, 9.967897, 10.746067], [5.790951, 7.846867, 9.698422], [7.427258, 5.725838, 8.650776], [7.448704, 8.885286, 7.585136], [5.832238, 6.781899, 6.648428], [8.849925, 9.911421, 5.421208], [8.516077, 3.169323, 15.113275], [9.881164, 1.072866, 16.340495], [9.917298, 4.195458, 17.277204], [8.286144, 2.128927, 18.342843], [6.617251, 0.007897, 19.390489], [9.906158, 3.112848, 1.054], [8.275004, 1.046316, 2.11964], [8.311138, 4.168909, 3.056348], [9.676225, 2.072451, 4.283569], [7.689777, 0.556333, 13.975636], [0.791864, 3.685856, 12.748415], [9.090998, 1.582468, 11.811707], [9.112444, 4.741917, 10.746067], [7.443551, 2.620887, 9.698422], [9.079858, 0.499858, 8.650776], [9.101304, 3.659306, 7.585136], [7.484838, 1.555919, 6.648428], [0.586925, 4.685441, 5.421208], [0.253077, 8.395303, 15.113275], [1.618164, 6.298846, 16.340495], [1.654298, 9.421438, 17.277204], [0.023144, 7.354907, 18.342843], [8.269851, 5.233877, 19.390489], [1.643158, 8.338828, 1.054], [9.927604, 6.272296, 2.11964], [0.048138, 9.394889, 3.056348], [1.413225, 7.298431, 4.283569], [9.342377, 5.782313, 13.975636], [2.444464, 8.911836, 12.748415], [0.827998, 6.808448, 11.811707], [0.849444, 9.967897, 10.746067], [9.096151, 7.846867, 9.698422], [0.816858, 5.725838, 8.650776], [0.838304, 8.885286, 7.585136], [9.137438, 6.781899, 6.648428], [2.239525, 9.911421, 5.421208]]}, "relaxed_by_dft_angstrom": {"symbols": ["Ta", "Ta", "Ta", "Ta", "Ta", "Ta", "Ta", "Ta", "Ta", "Ta", "Ta", "Ta", "Ta", "Ta", "Ta", "Ta", "Ta", "Ta", "Ta", "Ta", "Ta", "Ta", "Ta", "Ta", "Ta", "Ta", "Ta", "Ta", "Ta", "Ta", "Ta", "Ta", "Ta", "Ta", "Ta", "Ta", "Ta", "Ta", "Ta", "Ta", "Ta", "Ta", "Ta", "Ta", "Ta", "Ta", "Ta", "Ta", "Ta", "Ta", "Ta", "Ta", "Ta", "Ta", "Ta", "Ta", "Ta", "Ta", "Ta", "Ta", "Ta", "Ta", "Ta", "Ta", "Ta", "Ta", "Ta", "Ta", "Ta", "Ta", "Ta", "Ta", "Ta", "Ta", "Ta", "Ta", "Ta", "Ta", "Ta", "Ta", "Ta", "Ta", "Ta", "Ta", "Ta", "Ta", "Ta", "Ta", "Ta", "Ta", "Ta", "Ta", "Ta", "Ta", "Ta", "Ta", "Ta", "Ta", "Ta", "Ta", "Ta", "Ta", "Ta", "Ta", "Ta", "Ta", "Ta", "Ta"], "cell": [[9.9156, 0.0, 0.0], [0.0, 10.45196, 0.0], [0.0, 0.0, 19.384134]], "positions": [[1.894236, 3.07881, 15.076923], [3.283706, 1.064273, 16.367725], [3.313852, 4.16955, 17.258926], [1.668382, 2.124021, 18.364263], [9.922451, 0.007897, 19.390489], [3.30312, 3.117753, 1.03258], [1.65765, 1.072225, 2.137918], [1.687796, 4.177501, 3.029118], [3.077266, 2.162964, 4.31992], [1.067936, 0.46582, 14.011987], [4.110006, 3.677263, 12.721185], [2.487552, 1.55656, 11.829985], [2.494682, 4.737011, 10.724647], [0.833151, 2.620887, 9.698422], [2.47682, 0.504763, 8.672196], [2.48395, 3.685215, 7.566859], [0.861496, 1.564511, 6.675658], [3.903566, 4.775954, 5.384856], [3.546836, 8.30479, 15.076923], [4.936306, 6.290253, 16.367725], [4.966452, 9.39553, 17.258926], [3.320982, 7.350001, 18.364263], [1.659451, 5.233877, 19.390489], [4.95572, 8.343733, 1.03258], [3.31025, 6.298205, 2.137918], [3.340396, 9.403481, 3.029118], [4.729866, 7.388944, 4.31992], [2.720536, 5.6918, 14.011987], [5.762606, 8.903243, 12.721185], [4.140152, 6.78254, 11.829985], [4.147282, 9.962991, 10.724647], [2.485751, 7.846867, 9.698422], [4.12942, 5.730743, 8.672196], [4.13655, 8.911195, 7.566859], [2.514096, 6.790491, 6.675658], [5.556166, 10.001934, 5.384856], [5.199436, 3.07881, 15.076923], [6.588906, 1.064273, 16.367725], [6.619052, 4.16955, 17.258926], [4.973582, 2.124021, 18.364263], [3.312051, 0.007897, 19.390489], [6.60832, 3.117753, 1.03258], [4.96285, 1.072225, 2.137918], [4.992996, 4.177501, 3.029118], [6.382466, 2.162964, 4.31992], [4.373136, 0.46582, 14.011987], [7.415206, 3.677263, 12.721185], [5.792752, 1.55656, 11.829985], [5.799882, 4.737011, 10.724647], [4.138351, 2.620887, 9.698422], [5.78202, 0.504763, 8.672196], [5.78915, 3.685215, 7.566859], [4.166696, 1.564511, 6.675658], [7.208766, 4.775954, 5.384856], [6.852036, 8.30479, 15.076923], [8.241506, 6.290253, 16.367725], [8.271652, 9.39553, 17.258926], [6.626182, 7.350001, 18.364263], [4.964651, 5.233877, 19.390489], [8.26092, 8.343733, 1.03258], [6.61545, 6.298205, 2.137918], [6.645596, 9.403481, 3.029118], [8.035066, 7.388944, 4.31992], [6.025736, 5.6918, 14.011987], [9.067806, 8.903243, 12.721185], [7.445352, 6.78254, 11.829985], [7.452482, 9.962991, 10.724647], [5.790951, 7.846867, 9.698422], [7.43462, 5.730743, 8.672196], [7.44175, 8.911195, 7.566859], [5.819296, 6.790491, 6.675658], [8.861366, 10.001934, 5.384856], [8.504636, 3.07881, 15.076923], [9.894106, 1.064273, 16.367725], [9.924252, 4.16955, 17.258926], [8.278782, 2.124021, 18.364263], [6.617251, 0.007897, 19.390489], [9.91352, 3.117753, 1.03258], [8.26805, 1.072225, 2.137918], [8.298196, 4.177501, 3.029118], [9.687666, 2.162964, 4.31992], [7.678336, 0.46582, 14.011987], [0.804806, 3.677263, 12.721185], [9.097952, 1.55656, 11.829985], [9.105082, 4.737011, 10.724647], [7.443551, 2.620887, 9.698422], [9.08722, 0.504763, 8.672196], [9.09435, 3.685215, 7.566859], [7.471896, 1.564511, 6.675658], [0.598366, 4.775954, 5.384856], [0.241636, 8.30479, 15.076923], [1.631106, 6.290253, 16.367725], [1.661252, 9.39553, 17.258926], [0.015782, 7.350001, 18.364263], [8.269851, 5.233877, 19.390489], [1.65052, 8.343733, 1.03258], [9.92065, 6.298205, 2.137918], [0.035196, 9.403481, 3.029118], [1.424666, 7.388944, 4.31992], [9.330936, 5.6918, 14.011987], [2.457406, 8.903243, 12.721185], [0.834952, 6.78254, 11.829985], [0.842082, 9.962991, 10.724647], [9.096151, 7.846867, 9.698422], [0.82422, 5.730743, 8.672196], [0.83135, 8.911195, 7.566859], [9.124496, 6.790491, 6.675658], [2.250966, 10.001934, 5.384856]]}}, {"cell": "Σ5(310) tilt boundary with one Ca", "site": "in place of one Ta, 0.1 Å from site 1, with like sites only 2.94 Å apart, 15 neighbours at 2.77–3.85 Å and the next at 4.23", "energy_from_the_grain_eV": -1.611, "k_mesh": [3, 3, 2], "energy_eV": -1065841.8427867305, "stress_GPa": [[3.0347, -0.2966, -0.1898], [-0.2966, 1.0102, -0.3076], [-0.1898, -0.3076, -1.1376]], "total_site_moment_bohr_magnetons": 0.0, "start_made_by": "relaxation in the learned potential PET-OMat", "start_angstrom": {"symbols": ["Ta", "Ta", "Ta", "Ta", "Ta", "Ta", "Ta", "Ta", "Ta", "Ta", "Ta", "Ta", "Ta", "Ta", "Ta", "Ta", "Ta", "Ta", "Ta", "Ta", "Ta", "Ta", "Ta", "Ta", "Ta", "Ta", "Ta", "Ta", "Ta", "Ta", "Ta", "Ta", "Ta", "Ta", "Ta", "Ta", "Ta", "Ta", "Ta", "Ta", "Ta", "Ta", "Ta", "Ta", "Ta", "Ta", "Ta", "Ta", "Ta", "Ta", "Ta", "Ta", "Ta", "Ta", "Ta", "Ta", "Ta", "Ta", "Ta", "Ta", "Ta", "Ta", "Ta", "Ta", "Ta", "Ta", "Ta", "Ta", "Ta", "Ta", "Ta", "Ta", "Ta", "Ta", "Ta", "Ta", "Ta", "Ta", "Ta", "Ta", "Ta", "Ta", "Ta", "Ta", "Ta", "Ta", "Ta", "Ta", "Ta", "Ta", "Ta", "Ta", "Ta", "Ta", "Ta", "Ta", "Ta", "Ta", "Ta", "Ca", "Ta", "Ta", "Ta", "Ta", "Ta", "Ta", "Ta", "Ta"], "cell": [[9.9156, 0.0, 0.0], [0.0, 10.45196, 0.0], [0.0, 0.0, 19.384134]], "positions": [[1.927205, 3.031592, 15.053461], [3.311796, 1.102069, 16.391419], [3.318515, 4.227013, 17.253603], [1.694855, 2.178022, 18.393048], [9.932666, 0.06604, 19.437863], [3.318325, 3.16092, 1.041241], [1.658435, 1.120786, 2.155833], [1.704358, 4.207133, 3.042783], [3.091217, 2.177704, 4.330581], [1.011077, 0.469309, 13.993269], [4.106076, 3.603526, 12.669191], [2.482962, 1.497021, 11.810012], [2.480339, 4.687084, 10.680921], [0.820257, 2.590368, 9.696816], [2.468809, 0.479489, 8.666766], [2.476141, 3.660129, 7.544303], [0.86069, 1.539496, 6.66034], [3.92549, 4.771071, 5.389766], [3.585678, 8.280453, 15.099565], [4.993225, 6.31116, 16.408744], [4.966975, 9.449657, 17.28302], [3.327726, 7.383445, 18.384025], [1.683684, 5.266615, 19.402331], [4.962827, 8.383747, 1.054933], [3.318183, 6.32903, 2.145773], [3.346928, 9.448294, 3.032439], [4.697481, 7.430523, 4.33445], [2.91296, 5.57987, 14.07397], [5.753919, 8.856387, 12.72656], [4.09565, 6.769687, 11.771822], [4.130489, 9.930259, 10.739582], [2.484526, 7.829879, 9.665926], [4.123627, 5.697356, 8.643219], [4.144364, 8.88458, 7.562162], [2.512038, 6.771422, 6.66068], [5.552916, 10.011503, 5.39579], [5.105185, 3.156141, 15.096873], [6.586044, 1.128532, 16.34031], [6.69565, 4.190228, 17.2163], [5.00138, 2.184494, 18.359464], [3.326268, 0.05506, 19.407461], [6.619344, 3.159526, 1.032502], [4.973675, 1.112016, 2.143263], [5.006342, 4.212705, 3.028735], [6.37342, 2.191496, 4.333032], [4.336787, 0.427496, 14.02233], [7.317695, 3.611698, 12.745875], [5.802181, 1.491765, 11.841412], [5.791976, 4.70077, 10.704197], [4.130675, 2.58584, 9.684372], [5.779801, 0.481587, 8.676887], [5.790041, 3.661794, 7.557581], [4.16443, 1.552467, 6.682895], [7.25614, 4.754064, 5.401645], [6.784241, 8.323189, 15.157122], [8.293587, 6.409874, 16.574938], [8.236128, 9.448887, 17.323576], [6.617723, 7.400527, 18.433356], [4.98318, 5.262656, 19.404366], [8.269122, 8.3936, 1.082514], [6.618202, 6.337653, 2.153529], [6.65329, 9.436923, 3.053484], [8.048376, 7.405164, 4.326261], [5.79797, 5.755431, 13.905217], [9.088263, 8.849046, 12.680361], [7.391911, 6.749992, 11.735917], [7.441799, 9.924968, 10.715818], [5.777324, 7.830779, 9.669125], [7.42491, 5.700563, 8.657293], [7.436732, 8.894466, 7.552421], [5.823143, 6.765364, 6.653114], [8.867436, 10.009386, 5.398171], [8.618025, 2.827048, 15.03934], [9.934435, 1.050825, 16.430481], [9.966704, 4.197755, 17.243496], [8.279889, 2.169321, 18.379497], [6.624532, 0.065542, 19.421176], [9.933206, 3.160458, 1.042417], [8.271978, 1.114498, 2.155327], [8.305878, 4.219387, 3.019567], [9.644134, 2.219766, 4.34628], [7.764723, 0.326331, 14.05452], [0.83105, 3.594877, 12.653788], [9.077304, 1.526792, 11.835523], [9.065136, 4.680863, 10.721451], [7.43551, 2.583945, 9.702754], [9.085142, 0.485092, 8.664233], [9.098668, 3.652058, 7.555628], [7.466292, 1.550923, 6.676513], [0.594901, 4.787353, 5.38911], [0.077983, 8.509322, 15.230104], [1.684552, 6.381104, 16.393012], [1.69454, 9.422488, 17.29424], [0.044834, 7.40593, 18.416892], [8.291835, 5.270048, 19.386746], [1.657196, 8.384065, 1.057814], [9.933924, 6.330094, 2.150946], [0.048241, 9.44407, 3.049691], [1.425576, 7.41229, 4.32482], [9.286356, 5.67871, 14.087177], [2.380104, 8.827262, 12.764767], [0.868869, 6.733049, 11.68216], [0.844623, 9.917654, 10.719516], [9.082739, 7.825923, 9.671776], [0.8162, 5.704323, 8.663212], [0.827152, 8.895381, 7.549628], [9.121041, 6.777241, 6.672092], [2.302868, 9.980611, 5.412003]]}, "relaxed_by_dft_angstrom": {"symbols": ["Ta", "Ta", "Ta", "Ta", "Ta", "Ta", "Ta", "Ta", "Ta", "Ta", "Ta", "Ta", "Ta", "Ta", "Ta", "Ta", "Ta", "Ta", "Ta", "Ta", "Ta", "Ta", "Ta", "Ta", "Ta", "Ta", "Ta", "Ta", "Ta", "Ta", "Ta", "Ta", "Ta", "Ta", "Ta", "Ta", "Ta", "Ta", "Ta", "Ta", "Ta", "Ta", "Ta", "Ta", "Ta", "Ta", "Ta", "Ta", "Ta", "Ta", "Ta", "Ta", "Ta", "Ta", "Ta", "Ta", "Ta", "Ta", "Ta", "Ta", "Ta", "Ta", "Ta", "Ta", "Ta", "Ta", "Ta", "Ta", "Ta", "Ta", "Ta", "Ta", "Ta", "Ta", "Ta", "Ta", "Ta", "Ta", "Ta", "Ta", "Ta", "Ta", "Ta", "Ta", "Ta", "Ta", "Ta", "Ta", "Ta", "Ta", "Ta", "Ta", "Ta", "Ta", "Ta", "Ta", "Ta", "Ta", "Ta", "Ca", "Ta", "Ta", "Ta", "Ta", "Ta", "Ta", "Ta", "Ta"], "cell": [[9.9156, 0.0, 0.0], [0.0, 10.45196, 0.0], [0.0, 0.0, 19.384134]], "positions": [[1.911648, 3.068988, 15.098332], [3.355833, 1.115788, 16.409546], [3.330951, 4.252976, 17.279211], [1.727028, 2.192108, 18.390353], [9.966257, 0.080812, 19.433793], [3.336146, 3.170638, 1.051909], [1.701081, 1.130151, 2.148454], [1.762523, 4.204969, 3.108406], [3.247629, 2.099339, 4.267143], [0.940988, 0.534495, 13.931507], [4.077626, 3.581639, 12.668917], [2.436116, 1.495006, 11.778346], [2.445277, 4.676831, 10.678129], [0.779998, 2.581946, 9.682372], [2.428229, 0.454939, 8.673822], [2.41858, 3.669391, 7.521018], [0.824046, 1.525667, 6.6832], [4.005056, 4.720008, 5.396942], [3.679123, 8.262192, 15.094764], [5.036065, 6.291547, 16.411203], [5.016905, 9.463802, 17.284026], [3.369618, 7.402896, 18.370298], [1.72526, 5.284587, 19.405898], [5.009666, 8.395237, 1.07824], [3.330939, 6.346663, 2.164582], [3.370718, 9.458142, 3.046208], [4.744222, 7.420445, 4.324681], [2.883191, 5.615547, 14.028537], [5.71664, 8.852913, 12.76446], [4.060717, 6.778555, 11.764205], [4.085652, 9.908526, 10.752097], [2.449613, 7.809357, 9.666078], [4.081316, 5.675819, 8.638041], [4.105177, 8.862735, 7.567557], [2.508279, 6.740475, 6.627053], [5.429086, 10.069922, 5.382108], [5.043497, 3.185009, 15.129039], [6.590633, 1.142223, 16.313234], [6.75069, 4.204493, 17.177394], [5.040989, 2.19994, 18.346928], [3.363529, 0.065826, 19.401354], [6.658817, 3.176191, 1.016772], [5.034971, 1.088589, 2.114126], [5.033387, 4.238478, 2.998373], [6.315559, 2.211068, 4.322823], [4.233317, 0.459248, 13.98573], [7.206599, 3.524233, 12.832567], [5.762237, 1.456897, 11.831268], [5.769994, 4.68396, 10.734956], [4.096542, 2.575065, 9.679544], [5.754092, 0.461725, 8.667861], [5.790135, 3.634271, 7.576553], [4.110777, 1.575869, 6.714889], [7.243146, 4.746547, 5.411499], [6.858454, 8.330422, 15.147506], [8.345332, 6.454448, 16.590186], [8.250708, 9.475582, 17.348679], [6.656698, 7.41963, 18.433474], [5.015122, 5.284204, 19.395952], [8.286175, 8.405566, 1.09789], [6.664239, 6.343658, 2.14556], [6.723526, 9.437971, 3.122963], [8.203757, 7.322107, 4.275679], [5.742501, 5.788967, 13.865834], [9.050388, 8.826267, 12.679861], [7.318916, 6.771566, 11.743492], [7.401998, 9.904922, 10.71155], [5.728042, 7.823054, 9.664481], [7.383788, 5.677088, 8.680013], [7.376537, 8.902027, 7.529895], [5.79201, 6.747912, 6.675039], [8.959106, 9.954071, 5.408571], [8.724428, 2.825589, 15.039687], [9.96016, 1.021704, 16.431351], [10.001614, 4.218443, 17.267401], [8.305763, 2.183822, 18.369634], [6.657772, 0.07833, 19.421304], [9.972301, 3.172821, 1.05534], [8.283996, 1.135789, 2.165573], [8.326635, 4.226884, 3.029152], [9.683954, 2.205108, 4.33343], [7.791076, 0.354998, 14.032939], [0.837819, 3.579053, 12.671379], [9.035344, 1.534896, 11.813257], [9.028587, 4.656239, 10.75821], [7.40202, 2.560305, 9.707225], [9.038379, 0.459862, 8.654595], [9.060184, 3.629161, 7.567392], [7.460382, 1.521004, 6.640093], [0.45691, 4.849529, 5.372325], [0.106939, 8.561508, 15.209531], [1.696817, 6.396225, 16.367302], [1.750954, 9.431336, 17.28251], [0.098057, 7.428694, 18.414581], [8.326143, 5.28079, 19.380432], [1.70461, 8.404509, 1.043765], [10.000392, 6.306368, 2.123828], [0.074592, 9.469255, 3.017813], [1.355034, 7.4391, 4.32637], [9.206618, 5.68802, 14.068207], [2.318243, 8.79586, 12.825374], [0.83808, 6.710205, 11.693437], [0.812667, 9.900898, 10.729287], [9.04255, 7.804778, 9.678468], [0.795236, 5.685019, 8.662641], [0.824882, 8.863484, 7.565042], [9.061285, 6.795812, 6.721765], [2.285092, 9.981638, 5.422009]]}}, {"cell": "Σ5(310) tilt boundary with one Ca", "site": "in place of one Ta, 0.5 Å from site 2, 13 neighbours at 2.69–3.66 Å and the next at 4.03", "energy_from_the_grain_eV": -1.336, "k_mesh": [3, 3, 2], "energy_eV": -1065841.573540133, "stress_GPa": [[2.754, -0.1991, 0.0395], [-0.1991, 1.4869, -0.0926], [0.0395, -0.0926, -0.9805]], "total_site_moment_bohr_magnetons": 0.0, "start_made_by": "relaxation in the learned potential PET-OMat", "start_angstrom": {"symbols": ["Ta", "Ta", "Ta", "Ta", "Ta", "Ta", "Ta", "Ta", "Ta", "Ta", "Ta", "Ta", "Ta", "Ta", "Ta", "Ta", "Ca", "Ta", "Ta", "Ta", "Ta", "Ta", "Ta", "Ta", "Ta", "Ta", "Ta", "Ta", "Ta", "Ta", "Ta", "Ta", "Ta", "Ta", "Ta", "Ta", "Ta", "Ta", "Ta", "Ta", "Ta", "Ta", "Ta", "Ta", "Ta", "Ta", "Ta", "Ta", "Ta", "Ta", "Ta", "Ta", "Ta", "Ta", "Ta", "Ta", "Ta", "Ta", "Ta", "Ta", "Ta", "Ta", "Ta", "Ta", "Ta", "Ta", "Ta", "Ta", "Ta", "Ta", "Ta", "Ta", "Ta", "Ta", "Ta", "Ta", "Ta", "Ta", "Ta", "Ta", "Ta", "Ta", "Ta", "Ta", "Ta", "Ta", "Ta", "Ta", "Ta", "Ta", "Ta", "Ta", "Ta", "Ta", "Ta", "Ta", "Ta", "Ta", "Ta", "Ta", "Ta", "Ta", "Ta", "Ta", "Ta", "Ta", "Ta", "Ta"], "cell": [[9.9156, 0.0, 0.0], [0.0, 10.45196, 0.0], [0.0, 0.0, 19.384134]], "positions": [[1.888924, 3.086182, 15.094435], [3.268781, 1.058873, 16.371707], [3.297667, 4.164424, 17.271207], [1.6534, 2.114743, 18.375587], [9.916919, 0.005479, 19.398688], [3.277995, 3.100113, 1.054991], [1.606087, 1.096713, 2.196412], [1.688313, 4.076913, 3.131307], [3.47882, 2.020118, 4.162432], [1.06576, 0.482317, 14.024602], [4.111603, 3.685952, 12.747628], [2.496578, 1.564183, 11.846487], [2.500053, 4.742985, 10.744111], [0.841893, 2.640311, 9.741157], [2.513768, 0.486531, 8.722303], [2.493116, 3.758886, 7.670162], [1.033982, 1.623738, 6.29738], [3.843016, 4.720684, 5.390415], [3.546842, 8.302775, 15.081111], [4.920703, 6.283337, 16.367846], [4.953831, 9.386932, 17.24761], [3.30439, 7.335868, 18.364696], [1.641787, 5.22133, 19.400573], [4.940649, 8.321299, 1.001358], [3.285929, 6.256322, 2.145049], [3.331806, 9.401634, 2.980911], [4.666742, 7.376721, 4.343303], [2.711496, 5.700942, 14.025668], [5.776115, 8.915923, 12.738175], [4.144863, 6.790732, 11.864817], [4.159913, 9.967545, 10.76063], [2.489505, 7.860841, 9.729727], [4.151349, 5.750158, 8.719482], [4.195501, 8.884155, 7.632571], [2.525268, 6.790114, 6.709965], [5.591116, 9.974114, 5.387699], [5.195625, 3.075464, 15.087912], [6.582081, 1.057062, 16.359354], [6.608218, 4.166924, 17.252501], [4.954916, 2.119736, 18.346456], [3.278327, -0.006593, 19.379741], [6.577523, 3.123777, 0.978415], [4.998498, 1.036861, 2.045986], [4.995115, 4.182668, 3.036011], [6.452078, 2.116974, 4.266449], [4.370371, 0.469979, 14.025391], [7.423417, 3.685287, 12.74295], [5.80575, 1.567147, 11.862194], [5.806459, 4.745804, 10.761604], [4.149533, 2.62333, 9.733543], [5.806398, 0.518352, 8.724924], [5.771991, 3.724166, 7.612148], [4.21671, 1.571432, 6.735409], [7.257221, 4.757898, 5.418729], [6.862427, 8.29672, 15.078542], [8.233922, 6.284247, 16.378232], [8.267148, 9.39074, 17.25518], [6.612548, 7.344283, 18.357192], [4.935273, 5.225343, 19.383335], [8.267266, 8.337093, 1.03237], [6.565447, 6.32113, 2.12367], [6.621988, 9.357376, 2.995083], [8.065247, 7.387325, 4.314804], [6.027645, 5.69356, 14.025782], [9.079692, 8.913845, 12.730334], [7.455625, 6.793905, 11.855701], [7.468355, 9.976691, 10.743653], [5.806573, 7.84381, 9.734035], [7.432164, 5.753533, 8.7036], [7.467368, 8.946081, 7.6057], [5.839627, 6.784036, 6.679636], [8.603006, 10.068176, 5.279197], [8.510585, 3.079159, 15.087093], [9.888071, 1.060309, 16.374626], [9.919042, 4.163485, 17.271818], [8.270558, 2.121828, 18.35425], [6.605906, -0.011322, 19.351155], [9.915497, 3.115692, 1.04697], [8.248822, 1.041141, 2.083858], [8.202701, 4.260902, 2.952231], [9.352838, 2.334018, 4.2371], [7.698587, 0.467043, 14.024092], [0.807327, 3.687564, 12.749243], [9.110082, 1.567376, 11.841977], [9.112388, 4.749354, 10.744695], [7.461457, 2.63203, 9.725909], [9.12088, 0.539642, 8.68757], [9.08583, 3.744635, 7.626669], [7.437106, 1.622093, 6.72798], [0.404621, 4.936737, 5.339516], [0.240258, 8.311276, 15.084385], [1.619554, 6.285755, 16.376852], [1.650988, 9.388666, 17.269329], [0.004776, 7.343649, 18.377048], [8.260012, 5.231985, 19.379111], [1.61813, 8.333776, 1.045361], [9.937083, 6.288339, 2.147737], [0.037444, 9.407132, 3.082544], [1.489893, 7.352731, 4.304089], [9.325326, 5.704903, 14.025975], [2.4584, 8.914464, 12.742286], [0.842145, 6.794006, 11.855518], [0.856986, 9.979772, 10.727207], [9.117438, 7.879126, 9.711305], [0.824703, 5.759328, 8.716619], [0.847986, 8.949382, 7.556618], [9.114824, 6.849791, 6.727724], [2.604697, 9.761308, 5.461208]]}, "relaxed_by_dft_angstrom": {"symbols": ["Ta", "Ta", "Ta", "Ta", "Ta", "Ta", "Ta", "Ta", "Ta", "Ta", "Ta", "Ta", "Ta", "Ta", "Ta", "Ta", "Ca", "Ta", "Ta", "Ta", "Ta", "Ta", "Ta", "Ta", "Ta", "Ta", "Ta", "Ta", "Ta", "Ta", "Ta", "Ta", "Ta", "Ta", "Ta", "Ta", "Ta", "Ta", "Ta", "Ta", "Ta", "Ta", "Ta", "Ta", "Ta", "Ta", "Ta", "Ta", "Ta", "Ta", "Ta", "Ta", "Ta", "Ta", "Ta", "Ta", "Ta", "Ta", "Ta", "Ta", "Ta", "Ta", "Ta", "Ta", "Ta", "Ta", "Ta", "Ta", "Ta", "Ta", "Ta", "Ta", "Ta", "Ta", "Ta", "Ta", "Ta", "Ta", "Ta", "Ta", "Ta", "Ta", "Ta", "Ta", "Ta", "Ta", "Ta", "Ta", "Ta", "Ta", "Ta", "Ta", "Ta", "Ta", "Ta", "Ta", "Ta", "Ta", "Ta", "Ta", "Ta", "Ta", "Ta", "Ta", "Ta", "Ta", "Ta", "Ta"], "cell": [[9.9156, 0.0, 0.0], [0.0, 10.45196, 0.0], [0.0, 0.0, 19.384134]], "positions": [[1.989091, 3.04111, 15.094779], [3.2909, 1.039907, 16.410901], [3.283284, 4.204803, 17.291879], [1.653504, 2.128794, 18.384588], [9.928127, 0.024221, 19.415806], [3.285216, 3.108543, 1.071379], [1.613403, 1.115059, 2.217524], [1.718274, 4.089688, 3.153119], [3.508794, 1.995374, 4.169412], [1.090284, 0.483737, 14.007831], [4.127814, 3.65868, 12.721812], [2.453534, 1.591038, 11.811798], [2.481408, 4.745178, 10.753605], [0.834198, 2.640047, 9.721133], [2.497046, 0.457359, 8.693151], [2.461823, 3.740339, 7.634481], [1.030159, 1.582288, 6.225989], [3.800688, 4.70867, 5.386131], [3.461442, 8.335265, 15.101221], [4.917419, 6.300559, 16.3434], [4.988917, 9.382367, 17.226839], [3.30816, 7.354503, 18.347457], [1.65624, 5.222034, 19.399568], [4.953447, 8.332676, 1.010218], [3.304422, 6.250326, 2.117997], [3.331825, 9.424183, 2.994238], [4.665043, 7.343596, 4.288167], [2.799067, 5.651812, 14.042141], [5.740408, 8.939402, 12.803879], [4.15161, 6.7952, 11.868062], [4.171931, 9.97223, 10.778748], [2.488735, 7.848498, 9.730123], [4.138651, 5.739535, 8.705422], [4.207334, 8.852234, 7.666992], [2.529155, 6.804573, 6.711638], [5.592071, 9.922069, 5.430964], [5.091085, 3.146877, 15.139264], [6.562159, 1.076321, 16.319759], [6.589464, 4.184132, 17.266149], [4.974309, 2.136881, 18.34591], [3.296507, 0.004824, 19.387811], [6.589064, 3.124516, 0.990457], [5.020356, 1.028014, 2.038916], [5.02665, 4.204264, 3.045254], [6.475779, 2.072666, 4.214521], [4.233962, 0.546318, 13.989145], [7.422451, 3.683746, 12.711045], [5.810582, 1.555773, 11.874007], [5.798806, 4.746926, 10.743739], [4.128268, 2.622899, 9.720588], [5.797247, 0.507667, 8.734313], [5.745815, 3.727267, 7.613036], [4.221728, 1.575938, 6.743863], [7.261219, 4.732239, 5.42461], [6.976526, 8.252343, 15.082786], [8.258026, 6.265827, 16.4211], [8.254278, 9.431813, 17.282134], [6.614784, 7.35838, 18.361404], [4.947256, 5.239953, 19.384908], [8.287756, 8.349726, 1.056899], [6.581737, 6.339022, 2.118043], [6.626373, 9.355776, 3.015158], [8.146023, 7.343036, 4.27869], [6.061426, 5.686135, 14.019303], [9.106814, 8.885925, 12.705391], [7.417867, 6.827058, 11.834343], [7.457471, 9.983845, 10.756224], [5.799485, 7.847578, 9.746516], [7.412509, 5.752627, 8.695753], [7.464124, 8.934512, 7.628769], [5.853861, 6.795951, 6.646919], [8.499731, 10.056267, 5.273564], [8.437615, 3.10657, 15.095784], [9.884862, 1.073865, 16.353901], [9.949655, 4.156943, 17.251789], [8.27823, 2.134494, 18.342198], [6.621568, -0.002262, 19.358025], [9.93084, 3.124324, 1.053843], [8.268122, 1.023341, 2.090194], [8.216638, 4.291807, 2.952788], [9.295993, 2.315802, 4.236972], [7.793823, 0.418536, 14.034106], [0.76524, 3.707278, 12.806359], [9.117474, 1.575951, 11.83373], [9.120101, 4.753158, 10.75436], [7.457011, 2.626005, 9.722594], [9.116336, 0.534595, 8.645033], [9.082442, 3.714226, 7.634412], [7.377045, 1.644486, 6.72068], [0.385712, 4.89787, 5.360343], [0.149494, 8.382139, 15.13384], [1.599591, 6.30739, 16.341233], [1.633862, 9.411435, 17.290619], [0.029336, 7.359248, 18.382451], [8.273668, 5.23948, 19.380488], [1.627453, 8.352512, 1.065718], [9.978793, 6.282343, 2.131226], [0.087672, 9.421823, 3.134804], [1.547341, 7.278677, 4.273722], [9.199173, 5.774875, 13.998824], [2.458852, 8.915132, 12.714154], [0.854383, 6.77492, 11.868201], [0.852909, 9.981459, 10.704145], [9.117911, 7.875549, 9.71104], [0.821532, 5.736234, 8.717404], [0.839461, 8.920868, 7.526869], [9.075016, 6.823978, 6.746104], [2.668896, 9.707136, 5.494999]]}}, {"cell": "clean Σ5(210) tilt boundary", "k_mesh": [3, 5, 2], "energy_eV": -835308.8032134116, "stress_GPa": [[0.7953, 0.0157, -0.1755], [0.0157, 1.0416, 0.3076], [-0.1755, 0.3076, 0.9779]], "total_site_moment_bohr_magnetons": 0.0, "start_made_by": "relaxation in the learned potential PET-OMat", "start_angstrom": {"symbols": ["Ta", "Ta", "Ta", "Ta", "Ta", "Ta", "Ta", "Ta", "Ta", "Ta", "Ta", "Ta", "Ta", "Ta", "Ta", "Ta", "Ta", "Ta", "Ta", "Ta", "Ta", "Ta", "Ta", "Ta", "Ta", "Ta", "Ta", "Ta", "Ta", "Ta", "Ta", "Ta", "Ta", "Ta", "Ta", "Ta", "Ta", "Ta", "Ta", "Ta", "Ta", "Ta", "Ta", "Ta", "Ta", "Ta", "Ta", "Ta", "Ta", "Ta", "Ta", "Ta", "Ta", "Ta", "Ta", "Ta", "Ta", "Ta", "Ta", "Ta", "Ta", "Ta", "Ta", "Ta", "Ta", "Ta", "Ta", "Ta", "Ta", "Ta", "Ta", "Ta", "Ta", "Ta", "Ta", "Ta", "Ta", "Ta", "Ta", "Ta", "Ta", "Ta", "Ta", "Ta"], "cell": [[9.9156, 0.0, 0.0], [0.0, 7.390652, -0.0], [-0.110173, -1.354953, 21.16825]], "positions": [[2.331821, 5.720113, 16.46456], [0.707757, 3.437848, 17.27122], [2.367544, 1.198331, 17.72173], [0.707716, -0.966713, 18.577754], [2.358245, 4.180233, 19.387665], [0.709623, 1.94522, 20.054784], [2.362654, -0.242961, 20.779695], [0.817582, 6.259807, 0.418793], [2.470614, 4.071626, 1.143704], [0.821991, 1.836613, 1.810823], [2.47252, 6.983559, 2.620734], [0.812692, 4.818515, 3.476759], [2.47248, 2.578999, 3.927269], [0.848415, 0.296733, 4.733928], [2.388651, 2.924441, 15.149951], [0.732901, 0.554519, 15.19056], [2.448808, 5.698879, 13.828199], [0.764346, 3.420771, 13.027837], [2.407358, 1.151519, 12.613244], [0.765947, 6.351472, 11.695096], [2.420421, 4.150055, 10.894097], [0.759815, 1.866792, 10.304392], [2.41429, -0.334626, 9.503392], [0.772878, 4.865328, 8.585244], [2.41589, 2.596075, 8.170651], [0.731429, 0.317967, 7.370289], [2.447335, 5.462327, 6.007928], [0.791585, 3.092405, 6.048538], [5.637021, 5.720113, 16.46456], [4.012957, 3.437848, 17.27122], [5.672744, 1.198331, 17.72173], [4.012916, -0.966713, 18.577754], [5.663445, 4.180233, 19.387665], [4.014823, 1.94522, 20.054784], [5.667854, -0.242961, 20.779695], [4.122782, 6.259807, 0.418793], [5.775814, 4.071626, 1.143704], [4.127191, 1.836613, 1.810823], [5.77772, 6.983559, 2.620734], [4.117892, 4.818515, 3.476759], [5.77768, 2.578999, 3.927269], [4.153615, 0.296733, 4.733928], [5.693851, 2.924441, 15.149951], [4.038101, 0.554519, 15.19056], [5.754008, 5.698879, 13.828199], [4.069546, 3.420771, 13.027837], [5.712558, 1.151519, 12.613244], [4.071147, 6.351472, 11.695096], [5.725621, 4.150055, 10.894097], [4.065015, 1.866792, 10.304392], [5.71949, -0.334626, 9.503392], [4.078078, 4.865328, 8.585244], [5.72109, 2.596075, 8.170651], [4.036629, 0.317967, 7.370289], [5.752535, 5.462327, 6.007928], [4.096785, 3.092405, 6.048538], [8.942221, 5.720113, 16.46456], [7.318157, 3.437848, 17.27122], [8.977944, 1.198331, 17.72173], [7.318116, -0.966713, 18.577754], [8.968645, 4.180233, 19.387665], [7.320023, 1.94522, 20.054784], [8.973054, -0.242961, 20.779695], [7.427982, 6.259807, 0.418793], [9.081014, 4.071626, 1.143704], [7.432391, 1.836613, 1.810823], [9.08292, 6.983559, 2.620734], [7.423092, 4.818515, 3.476759], [9.08288, 2.578999, 3.927269], [7.458815, 0.296733, 4.733928], [8.999051, 2.924441, 15.149951], [7.343301, 0.554519, 15.19056], [9.059208, 5.698879, 13.828199], [7.374746, 3.420771, 13.027837], [9.017758, 1.151519, 12.613244], [7.376347, 6.351472, 11.695096], [9.030821, 4.150055, 10.894097], [7.370215, 1.866792, 10.304392], [9.02469, -0.334626, 9.503392], [7.383278, 4.865328, 8.585244], [9.02629, 2.596075, 8.170651], [7.341829, 0.317967, 7.370289], [9.057735, 5.462327, 6.007928], [7.401985, 3.092405, 6.048538]]}, "relaxed_by_dft_angstrom": {"symbols": ["Ta", "Ta", "Ta", "Ta", "Ta", "Ta", "Ta", "Ta", "Ta", "Ta", "Ta", "Ta", "Ta", "Ta", "Ta", "Ta", "Ta", "Ta", "Ta", "Ta", "Ta", "Ta", "Ta", "Ta", "Ta", "Ta", "Ta", "Ta", "Ta", "Ta", "Ta", "Ta", "Ta", "Ta", "Ta", "Ta", "Ta", "Ta", "Ta", "Ta", "Ta", "Ta", "Ta", "Ta", "Ta", "Ta", "Ta", "Ta", "Ta", "Ta", "Ta", "Ta", "Ta", "Ta", "Ta", "Ta", "Ta", "Ta", "Ta", "Ta", "Ta", "Ta", "Ta", "Ta", "Ta", "Ta", "Ta", "Ta", "Ta", "Ta", "Ta", "Ta", "Ta", "Ta", "Ta", "Ta", "Ta", "Ta", "Ta", "Ta", "Ta", "Ta", "Ta", "Ta"], "cell": [[9.9156, 0.0, 0.0], [0.0, 7.390652, 0.0], [-0.110173, -1.354953, 21.16825]], "positions": [[2.364726, 5.75536, 16.463257], [0.719216, 3.47511, 17.212908], [2.372584, 1.212873, 17.732911], [0.716067, -0.950375, 18.573926], [2.365039, 4.183487, 19.363281], [0.711628, 1.952813, 20.061091], [2.363083, -0.239271, 20.784407], [0.817154, 6.256117, 0.414081], [2.468608, 4.064034, 1.137398], [0.815198, 1.833359, 1.835207], [2.464169, 6.967221, 2.624562], [0.807653, 4.803973, 3.465577], [2.461021, 2.541736, 3.985581], [0.815511, 0.261486, 4.735232], [2.391079, 2.833322, 15.153283], [0.73687, 0.506057, 15.173899], [2.424393, 5.732761, 13.83112], [0.758031, 3.450797, 13.090516], [2.407962, 1.176406, 12.5863], [0.762352, 6.370511, 11.702015], [2.417459, 4.134384, 10.928939], [0.762777, 1.882463, 10.269549], [2.417885, -0.353665, 9.496474], [0.772275, 4.84044, 8.612188], [2.422205, 2.56605, 8.107973], [0.755844, 0.284086, 7.367368], [2.443366, 5.51079, 6.024589], [0.789157, 3.183525, 6.045205], [5.669926, 5.75536, 16.463257], [4.024416, 3.47511, 17.212908], [5.677784, 1.212873, 17.732911], [4.021267, -0.950375, 18.573926], [5.670239, 4.183487, 19.363281], [4.016828, 1.952813, 20.061091], [5.668283, -0.239271, 20.784407], [4.122354, 6.256117, 0.414081], [5.773808, 4.064034, 1.137398], [4.120398, 1.833359, 1.835207], [5.769369, 6.967221, 2.624562], [4.112853, 4.803973, 3.465577], [5.766221, 2.541736, 3.985581], [4.120711, 0.261486, 4.735232], [5.696279, 2.833322, 15.153283], [4.04207, 0.506057, 15.173899], [5.729593, 5.732761, 13.83112], [4.063231, 3.450797, 13.090516], [5.713162, 1.176406, 12.5863], [4.067552, 6.370511, 11.702015], [5.722659, 4.134384, 10.928939], [4.067977, 1.882463, 10.269549], [5.723085, -0.353665, 9.496474], [4.077475, 4.84044, 8.612188], [5.727405, 2.56605, 8.107973], [4.061044, 0.284086, 7.367368], [5.748566, 5.51079, 6.024589], [4.094357, 3.183525, 6.045205], [8.975126, 5.75536, 16.463257], [7.329616, 3.47511, 17.212908], [8.982984, 1.212873, 17.732911], [7.326467, -0.950375, 18.573926], [8.975439, 4.183487, 19.363281], [7.322028, 1.952813, 20.061091], [8.973483, -0.239271, 20.784407], [7.427554, 6.256117, 0.414081], [9.079008, 4.064034, 1.137398], [7.425598, 1.833359, 1.835207], [9.074569, 6.967221, 2.624562], [7.418053, 4.803973, 3.465577], [9.071421, 2.541736, 3.985581], [7.425911, 0.261486, 4.735232], [9.001479, 2.833322, 15.153283], [7.34727, 0.506057, 15.173899], [9.034793, 5.732761, 13.83112], [7.368431, 3.450797, 13.090516], [9.018362, 1.176406, 12.5863], [7.372752, 6.370511, 11.702015], [9.027859, 4.134384, 10.928939], [7.373177, 1.882463, 10.269549], [9.028285, -0.353665, 9.496474], [7.382675, 4.84044, 8.612188], [9.032605, 2.56605, 8.107973], [7.366244, 0.284086, 7.367368], [9.053766, 5.51079, 6.024589], [7.399557, 3.183525, 6.045205]]}}, {"cell": "Σ5(210) tilt boundary with one Ca", "site": "in place of one Ta, 0.7 Å from site 3, with like sites only 2.63 Å apart, 14 neighbours at 2.77–3.66 Å and the next at 4.01", "energy_from_the_grain_eV": -1.571, "k_mesh": [3, 5, 2], "energy_eV": -827184.3989404828, "stress_GPa": [[0.3435, 0.0169, -0.2113], [0.0169, -0.5289, -0.5048], [-0.2113, -0.5048, -0.7696]], "total_site_moment_bohr_magnetons": 0.0, "start_made_by": "relaxation in the learned potential PET-OMat", "start_angstrom": {"symbols": ["Ta", "Ta", "Ta", "Ta", "Ta", "Ta", "Ta", "Ta", "Ta", "Ta", "Ta", "Ta", "Ta", "Ta", "Ta", "Ta", "Ta", "Ta", "Ta", "Ta", "Ta", "Ta", "Ta", "Ta", "Ta", "Ca", "Ta", "Ta", "Ta", "Ta", "Ta", "Ta", "Ta", "Ta", "Ta", "Ta", "Ta", "Ta", "Ta", "Ta", "Ta", "Ta", "Ta", "Ta", "Ta", "Ta", "Ta", "Ta", "Ta", "Ta", "Ta", "Ta", "Ta", "Ta", "Ta", "Ta", "Ta", "Ta", "Ta", "Ta", "Ta", "Ta", "Ta", "Ta", "Ta", "Ta", "Ta", "Ta", "Ta", "Ta", "Ta", "Ta", "Ta", "Ta", "Ta", "Ta", "Ta", "Ta", "Ta", "Ta", "Ta", "Ta", "Ta", "Ta"], "cell": [[9.9156, 0.0, 0.0], [0.0, 7.390652, 0.0], [-0.110173, -1.354953, 21.16825]], "positions": [[2.342498, 5.746846, 16.485055], [0.713943, 3.444733, 17.216687], [2.370306, 1.173399, 17.729448], [0.705821, -1.000137, 18.590082], [2.354465, 4.121938, 19.360208], [0.702144, 1.882903, 20.053417], [2.353592, -0.303667, 20.784145], [0.805267, 6.165695, 0.372474], [2.462995, 3.968539, 1.114649], [0.799508, 1.745894, 1.841871], [2.481457, 6.868043, 2.555588], [0.798068, 4.708405, 3.404012], [2.419896, 2.441837, 4.031963], [0.772169, 0.124673, 4.460633], [2.402343, 2.84399, 15.172167], [0.747228, 0.521282, 15.135528], [2.437546, 5.770529, 13.870748], [0.776833, 3.52162, 13.126826], [2.426314, 1.253071, 12.61116], [0.780907, 6.472211, 11.75798], [2.442261, 4.257243, 10.952673], [0.788277, 2.009345, 10.340377], [2.447096, -0.226021, 9.590791], [0.789344, 4.945797, 8.685426], [2.464776, 2.681437, 8.202156], [0.805596, 0.389335, 7.154912], [2.556568, 5.472344, 5.859283], [0.79196, 3.46144, 6.078158], [5.646576, 5.74539, 16.483933], [4.019724, 3.445745, 17.222839], [5.675109, 1.173374, 17.728647], [4.013416, -1.000681, 18.595391], [5.659827, 4.122429, 19.364208], [4.010104, 1.885297, 20.054797], [5.656918, -0.303648, 20.796817], [4.117503, 6.180957, 0.399449], [5.761363, 3.975577, 1.133111], [4.106131, 1.759945, 1.847458], [5.753147, 6.878632, 2.621263], [4.113606, 4.690914, 3.439615], [5.749785, 2.445688, 4.019493], [4.079042, 0.189768, 4.738983], [5.70407, 2.844311, 15.172429], [4.052656, 0.515736, 15.126608], [5.747234, 5.772394, 13.865239], [4.082022, 3.524817, 13.119621], [5.732259, 1.260123, 12.610746], [4.083632, 6.470507, 11.779522], [5.742237, 4.252204, 10.955338], [4.094836, 1.996154, 10.321119], [5.747052, -0.240248, 9.604305], [4.081112, 4.979572, 8.608911], [5.753762, 2.684763, 8.159423], [4.21285, 0.334963, 7.440047], [5.752158, 5.446611, 5.90893], [4.079456, 3.123004, 6.081006], [8.950218, 5.746052, 16.485035], [7.32404, 3.445475, 17.222992], [8.980108, 1.173174, 17.729114], [7.314005, -1.000743, 18.595433], [8.964893, 4.121819, 19.360229], [7.309981, 1.884963, 20.054511], [8.960812, -0.30392, 20.784109], [7.408604, 6.18069, 0.399352], [9.060721, 3.968064, 1.11488], [7.406909, 1.759602, 1.846964], [9.025796, 6.868332, 2.555611], [7.397403, 4.690462, 3.438604], [9.078561, 2.440169, 4.029927], [7.382535, 0.18979, 4.737656], [9.00399, 2.843713, 15.171671], [7.35805, 0.515929, 15.125897], [9.060253, 5.77048, 13.870652], [7.387907, 3.52501, 13.118311], [9.037546, 1.252721, 12.610563], [7.394805, 6.470235, 11.778563], [9.044162, 4.257453, 10.950996], [7.395052, 1.996096, 10.321827], [9.045058, -0.226362, 9.589793], [7.412783, 4.980105, 8.607393], [9.042336, 2.679909, 8.206642], [7.312486, 0.334399, 7.435764], [8.946921, 5.470539, 5.857322], [7.426609, 3.121984, 6.080834]]}, "relaxed_by_dft_angstrom": {"symbols": ["Ta", "Ta", "Ta", "Ta", "Ta", "Ta", "Ta", "Ta", "Ta", "Ta", "Ta", "Ta", "Ta", "Ta", "Ta", "Ta", "Ta", "Ta", "Ta", "Ta", "Ta", "Ta", "Ta", "Ta", "Ta", "Ca", "Ta", "Ta", "Ta", "Ta", "Ta", "Ta", "Ta", "Ta", "Ta", "Ta", "Ta", "Ta", "Ta", "Ta", "Ta", "Ta", "Ta", "Ta", "Ta", "Ta", "Ta", "Ta", "Ta", "Ta", "Ta", "Ta", "Ta", "Ta", "Ta", "Ta", "Ta", "Ta", "Ta", "Ta", "Ta", "Ta", "Ta", "Ta", "Ta", "Ta", "Ta", "Ta", "Ta", "Ta", "Ta", "Ta", "Ta", "Ta", "Ta", "Ta", "Ta", "Ta", "Ta", "Ta", "Ta", "Ta", "Ta", "Ta"], "cell": [[9.9156, 0.0, 0.0], [0.0, 7.390652, 0.0], [-0.110173, -1.354953, 21.16825]], "positions": [[2.376556, 5.596297, 16.405658], [0.724919, 3.312411, 17.236068], [2.377466, 1.054998, 17.731676], [0.72042, -1.11662, 18.535258], [2.369897, 4.025815, 19.346855], [0.715832, 1.776369, 20.030887], [2.374925, -0.425772, 20.756601], [0.82335, 6.046174, 0.304994], [2.496109, 3.843649, 1.101616], [0.81879, 1.630533, 1.777038], [2.525495, 6.792416, 2.461835], [0.809158, 4.499775, 3.257743], [2.357755, 2.197657, 4.035609], [0.791529, -0.435163, 4.448753], [2.395509, 2.824554, 15.176005], [0.741668, 0.497963, 15.21678], [2.416893, 5.919704, 13.794291], [0.757142, 3.675157, 13.177589], [2.412437, 1.376797, 12.603759], [0.763082, 6.607107, 11.679396], [2.426968, 4.364915, 10.983137], [0.770459, 2.123308, 10.337124], [2.435928, -0.080036, 9.504184], [0.776006, 5.147649, 8.705787], [2.419375, 2.931458, 8.243595], [0.782571, 0.827835, 6.909788], [2.644049, 5.699679, 6.341197], [0.776312, 3.79489, 5.942683], [5.676358, 5.613167, 16.427089], [4.030085, 3.318609, 17.256091], [5.682317, 1.063212, 17.738796], [4.028078, -1.107356, 18.560751], [5.673864, 4.025148, 19.384749], [4.028267, 1.774056, 20.069833], [5.670188, -0.419332, 20.796413], [4.151411, 6.060171, 0.389392], [5.776819, 3.870808, 1.198797], [4.145089, 1.661482, 1.857442], [5.769416, 6.768733, 2.620789], [4.056844, 4.601023, 3.498931], [5.763157, 2.382843, 4.090843], [4.092698, 0.106266, 4.696736], [5.69856, 2.849155, 15.186532], [4.0495, 0.51318, 15.20904], [5.718326, 5.906872, 13.812428], [4.060639, 3.658069, 13.165657], [5.717133, 1.376723, 12.615375], [4.065519, 6.5965, 11.725499], [5.723768, 4.346771, 10.992674], [4.075515, 2.101322, 10.319902], [5.728235, -0.100645, 9.576152], [4.1169, 5.096926, 8.69426], [5.73628, 2.848585, 8.14081], [4.189367, 0.540817, 7.366247], [5.749861, 5.437747, 5.987677], [3.958367, 3.15527, 6.053442], [8.973626, 5.596732, 16.405513], [7.335074, 3.317788, 17.255843], [8.986974, 1.053837, 17.730705], [7.327631, -1.108478, 18.561499], [8.980297, 4.025101, 19.346546], [7.317255, 1.774258, 20.067955], [8.969026, -0.426126, 20.75648], [7.402636, 6.058924, 0.383632], [9.056573, 3.843598, 1.099081], [7.398335, 1.66504, 1.854747], [9.01353, 6.796118, 2.445743], [7.489492, 4.604163, 3.507088], [9.165618, 2.197449, 4.024319], [7.431678, 0.102879, 4.690704], [9.00299, 2.82527, 15.176156], [7.348847, 0.514079, 15.202076], [9.021571, 5.922141, 13.794387], [7.368745, 3.659165, 13.166805], [9.020825, 1.377505, 12.6039], [7.374879, 6.596605, 11.724973], [9.020588, 4.363986, 10.984498], [7.376496, 2.101567, 10.321626], [9.020077, -0.080983, 9.501396], [7.343831, 5.096548, 8.699972], [9.051445, 2.928627, 8.251134], [7.279719, 0.538749, 7.360884], [8.841125, 5.715975, 6.368492], [7.547262, 3.157006, 6.053906]]}}, {"cell": "Σ5(210) tilt boundary with one Ca", "site": "in place of one Ta, 0.3 Å from site 3, with like sites only 2.63 Å apart, 12 neighbours at 2.71–3.56 Å and the next at 3.98", "energy_from_the_grain_eV": -1.402, "k_mesh": [3, 5, 2], "energy_eV": -827184.2377628839, "stress_GPa": [[-0.1804, -0.0033, -0.1948], [-0.0033, 0.0532, 0.7994], [-0.1948, 0.7994, -0.6649]], "total_site_moment_bohr_magnetons": 0.0, "start_made_by": "relaxation in the learned potential PET-OMat", "start_angstrom": {"symbols": ["Ta", "Ta", "Ta", "Ta", "Ta", "Ta", "Ta", "Ta", "Ta", "Ta", "Ta", "Ta", "Ta", "Ta", "Ta", "Ta", "Ta", "Ta", "Ta", "Ta", "Ta", "Ta", "Ta", "Ta", "Ta", "Ta", "Ta", "Ta", "Ta", "Ta", "Ta", "Ta", "Ta", "Ta", "Ta", "Ta", "Ta", "Ta", "Ta", "Ta", "Ta", "Ta", "Ta", "Ta", "Ta", "Ta", "Ta", "Ta", "Ta", "Ta", "Ta", "Ta", "Ta", "Ta", "Ta", "Ta", "Ta", "Ta", "Ta", "Ta", "Ta", "Ta", "Ta", "Ta", "Ta", "Ta", "Ta", "Ta", "Ta", "Ca", "Ta", "Ta", "Ta", "Ta", "Ta", "Ta", "Ta", "Ta", "Ta", "Ta", "Ta", "Ta", "Ta", "Ta"], "cell": [[9.9156, 0.0, 0.0], [0.0, 7.390652, 0.0], [-0.110173, -1.354953, 21.16825]], "positions": [[2.394428, 5.763079, 16.461147], [0.732258, 3.501904, 17.198142], [2.381192, 1.248785, 17.729145], [0.727417, -0.898052, 18.545701], [2.376812, 4.239557, 19.341201], [0.720565, 2.021995, 20.045238], [2.372028, -0.160793, 20.749885], [0.827862, 6.330574, 0.362337], [2.477293, 4.157818, 1.130846], [0.828152, 1.930407, 1.791318], [2.4734, 7.067263, 2.530532], [0.790446, 4.935854, 3.494136], [2.464429, 2.639393, 3.948046], [0.940741, 0.295554, 4.684703], [2.389072, 2.800219, 15.156044], [0.74133, 0.480167, 15.192035], [2.405817, 5.683541, 13.846063], [0.74772, 3.378954, 13.10289], [2.400707, 1.107501, 12.594329], [0.757922, 6.291105, 11.720571], [2.406453, 4.033722, 10.95621], [0.75939, 1.797154, 10.271929], [2.412088, -0.452404, 9.49877], [0.771971, 4.715754, 8.671329], [2.414209, 2.4714, 8.08492], [0.759457, 0.215036, 7.37503], [2.432107, 5.450931, 6.206183], [0.756024, 3.118429, 6.022653], [5.697901, 5.762141, 16.462884], [4.03596, 3.501813, 17.197433], [5.686106, 1.247352, 17.728649], [4.033846, -0.898262, 18.54602], [5.6838, 4.236742, 19.335242], [4.027825, 2.022439, 20.045349], [5.675852, -0.172471, 20.753511], [4.129905, 6.330553, 0.362888], [5.775839, 4.164779, 1.131942], [4.125551, 1.930757, 1.791327], [5.775928, 7.089048, 2.519477], [4.133828, 4.928226, 3.490631], [5.747956, 2.636997, 3.905203], [4.058103, 0.281681, 4.675155], [5.695087, 2.794053, 15.157088], [4.043659, 0.481009, 15.191951], [5.707995, 5.679082, 13.850041], [4.05019, 3.379405, 13.104135], [5.699784, 1.104975, 12.602748], [4.051861, 6.290958, 11.72065], [5.70696, 4.026947, 10.970359], [4.054923, 1.798808, 10.271885], [5.686366, -0.460108, 9.560217], [4.054903, 4.716772, 8.670523], [5.744618, 2.474818, 8.074467], [4.067645, 0.218136, 7.367208], [5.627319, 5.473854, 6.298597], [4.104211, 3.118327, 6.02304], [9.006003, 5.761947, 16.462362], [7.342148, 3.501019, 17.197485], [8.991368, 1.247133, 17.728727], [7.338773, -0.900006, 18.545984], [8.985515, 4.236278, 19.334907], [7.3321, 2.018201, 20.038129], [8.983992, -0.172959, 20.753843], [7.437324, 6.331976, 0.376554], [9.094815, 4.164849, 1.134034], [7.431545, 1.945103, 1.774341], [9.091931, 7.085998, 2.515081], [7.425296, 4.897598, 3.406445], [9.092359, 2.640134, 3.893138], [7.460742, 0.342416, 4.941723], [9.002249, 2.794175, 15.157031], [7.350638, 0.474573, 15.185675], [9.019742, 5.679079, 13.848805], [7.356574, 3.370322, 13.106029], [9.016301, 1.104711, 12.603237], [7.362371, 6.282326, 11.750796], [9.019315, 4.02705, 10.970959], [7.364744, 1.785199, 10.276986], [9.047718, -0.460911, 9.558675], [7.371728, 4.738148, 8.699289], [9.004824, 2.470366, 8.075932], [7.375237, 0.175335, 7.643731], [9.151992, 5.458528, 6.304327], [7.396858, 3.45094, 6.014207]]}, "relaxed_by_dft_angstrom": {"symbols": ["Ta", "Ta", "Ta", "Ta", "Ta", "Ta", "Ta", "Ta", "Ta", "Ta", "Ta", "Ta", "Ta", "Ta", "Ta", "Ta", "Ta", "Ta", "Ta", "Ta", "Ta", "Ta", "Ta", "Ta", "Ta", "Ta", "Ta", "Ta", "Ta", "Ta", "Ta", "Ta", "Ta", "Ta", "Ta", "Ta", "Ta", "Ta", "Ta", "Ta", "Ta", "Ta", "Ta", "Ta", "Ta", "Ta", "Ta", "Ta", "Ta", "Ta", "Ta", "Ta", "Ta", "Ta", "Ta", "Ta", "Ta", "Ta", "Ta", "Ta", "Ta", "Ta", "Ta", "Ta", "Ta", "Ta", "Ta", "Ta", "Ta", "Ca", "Ta", "Ta", "Ta", "Ta", "Ta", "Ta", "Ta", "Ta", "Ta", "Ta", "Ta", "Ta", "Ta", "Ta"], "cell": [[9.9156, 0.0, 0.0], [0.0, 7.390652, 0.0], [-0.110173, -1.354953, 21.16825]], "positions": [[2.379001, 5.811663, 16.494161], [0.728092, 3.551846, 17.181255], [2.379167, 1.283957, 17.718459], [0.724961, -0.866867, 18.57743], [2.372504, 4.260862, 19.344039], [0.716609, 2.050002, 20.038285], [2.369672, -0.135868, 20.763199], [0.824774, 6.354807, 0.373553], [2.474185, 4.177364, 1.117441], [0.821502, 1.945101, 1.777325], [2.470485, 7.084514, 2.566698], [0.808627, 4.950341, 3.476527], [2.462995, 2.690927, 3.917996], [0.927562, 0.335485, 4.719198], [2.392145, 2.796552, 15.148008], [0.741451, 0.472147, 15.134832], [2.410732, 5.612242, 13.881866], [0.753398, 3.321386, 13.082944], [2.405685, 1.065238, 12.585356], [0.763979, 6.255758, 11.76026], [2.412544, 4.018887, 10.941692], [0.77251, 1.774258, 10.269306], [2.416027, -0.473746, 9.535371], [0.800059, 4.690094, 8.648306], [2.421685, 2.433756, 8.071294], [0.736071, 0.172917, 7.397557], [2.440096, 5.394311, 6.096541], [0.741033, 3.05807, 6.011269], [5.678742, 5.82241, 16.50691], [4.032098, 3.552141, 17.180226], [5.683887, 1.284878, 17.721447], [4.026732, -0.866344, 18.578143], [5.678261, 4.263691, 19.343859], [4.024926, 2.050466, 20.039101], [5.669507, -0.138969, 20.759337], [4.127242, 6.355192, 0.375093], [5.775205, 4.190583, 1.118513], [4.126173, 1.945572, 1.781134], [5.772829, 7.099441, 2.566408], [4.117805, 4.948281, 3.475938], [5.738843, 2.694568, 3.853995], [4.03103, 0.341693, 4.718483], [5.69916, 2.794842, 15.151585], [4.043392, 0.472483, 15.135196], [5.716018, 5.598212, 13.897985], [4.056416, 3.320922, 13.081908], [5.707939, 1.05782, 12.596166], [4.055864, 6.255949, 11.759138], [5.713056, 4.005012, 10.956107], [4.054732, 1.774761, 10.268326], [5.672534, -0.491926, 9.604908], [4.04424, 4.690248, 8.646112], [5.759411, 2.442198, 8.084873], [4.094235, 0.171795, 7.397828], [5.619942, 5.467473, 6.185488], [4.133302, 3.06736, 6.015348], [8.993755, 5.822541, 16.506282], [7.337402, 3.559386, 17.185635], [8.98857, 1.2841, 17.720752], [7.333556, -0.867783, 18.585197], [8.982099, 4.263192, 19.343704], [7.328267, 2.05419, 20.028119], [8.983928, -0.139157, 20.758064], [7.433784, 6.367186, 0.39511], [9.088622, 4.189323, 1.118223], [7.428053, 1.959274, 1.766228], [9.083758, 7.098831, 2.55966], [7.422438, 4.941587, 3.425149], [9.101564, 2.689825, 3.839567], [7.442723, 0.473125, 5.001988], [9.000867, 2.796007, 15.152344], [7.350491, 0.464707, 15.128811], [9.019341, 5.599545, 13.897113], [7.362426, 3.307626, 13.085533], [9.018577, 1.057566, 12.595869], [7.367005, 6.238293, 11.793514], [9.027186, 4.004393, 10.957214], [7.37092, 1.761603, 10.279404], [9.074803, -0.491923, 9.605283], [7.377752, 4.696277, 8.707338], [9.003399, 2.445245, 8.092022], [7.37526, 0.022809, 7.676387], [9.176577, 5.459096, 6.195519], [7.405214, 3.459586, 5.988633]]}}, {"cell": "Σ5(210) tilt boundary with one Ca", "site": "in place of one Ta, 0.1 Å from site 1, 16 neighbours at 3.05–3.77 Å and the next at 4.78", "energy_from_the_grain_eV": -1.313, "k_mesh": [3, 5, 2], "energy_eV": -827184.1637871822, "stress_GPa": [[-0.6333, 0.0001, -0.2048], [0.0001, 0.0988, 0.3504], [-0.2048, 0.3504, -0.4225]], "total_site_moment_bohr_magnetons": 0.0, "start_made_by": "relaxation in the learned potential PET-OMat", "start_angstrom": {"symbols": ["Ta", "Ta", "Ta", "Ta", "Ta", "Ta", "Ta", "Ta", "Ta", "Ta", "Ta", "Ta", "Ta", "Ta", "Ta", "Ta", "Ta", "Ta", "Ta", "Ta", "Ta", "Ta", "Ta", "Ta", "Ta", "Ta", "Ta", "Ta", "Ta", "Ta", "Ta", "Ta", "Ta", "Ta", "Ta", "Ta", "Ta", "Ta", "Ta", "Ta", "Ta", "Ta", "Ta", "Ca", "Ta", "Ta", "Ta", "Ta", "Ta", "Ta", "Ta", "Ta", "Ta", "Ta", "Ta", "Ta", "Ta", "Ta", "Ta", "Ta", "Ta", "Ta", "Ta", "Ta", "Ta", "Ta", "Ta", "Ta", "Ta", "Ta", "Ta", "Ta", "Ta", "Ta", "Ta", "Ta", "Ta", "Ta", "Ta", "Ta", "Ta", "Ta", "Ta", "Ta"], "cell": [[9.9156, 0.0, 0.0], [0.0, 7.390652, 0.0], [-0.110173, -1.354953, 21.16825]], "positions": [[2.262507, 5.701567, 16.510808], [0.712259, 3.44854, 17.241313], [2.367096, 1.218412, 17.808079], [0.719766, -0.960329, 18.62859], [2.370755, 4.174249, 19.388622], [0.715231, 1.950132, 20.100559], [2.369372, -0.244437, 20.812696], [0.821363, 6.248867, 0.441364], [2.472875, 4.061187, 1.160792], [0.814356, 1.826809, 1.857911], [2.460967, 6.962553, 2.643181], [0.80701, 4.80354, 3.477205], [2.455419, 2.540634, 3.99797], [0.795319, 0.267708, 4.737571], [2.348709, 2.896486, 15.159792], [0.715944, 0.521233, 15.146222], [2.285642, 5.685808, 13.782711], [0.733762, 3.435047, 13.075458], [2.392282, 1.19927, 12.510964], [0.752806, 6.37861, 11.663055], [2.412658, 4.138963, 10.922313], [0.766269, 1.893493, 10.235444], [2.425215, -0.348428, 9.478608], [0.77539, 4.845371, 8.60339], [2.431821, 2.577862, 8.092112], [0.782515, 0.295209, 7.358297], [2.444109, 5.526372, 6.028573], [0.790596, 3.206405, 6.044422], [5.825998, 5.700143, 16.527087], [4.036197, 3.50529, 17.240647], [5.697377, 1.220411, 17.814586], [4.02603, -0.965876, 18.608353], [5.680658, 4.176017, 19.388833], [4.021456, 1.946372, 20.090417], [5.666844, -0.243907, 20.813325], [4.124299, 6.253712, 0.439909], [5.772177, 4.061677, 1.160952], [4.117569, 1.827898, 1.85913], [5.764814, 6.962965, 2.643208], [4.111795, 4.803808, 3.47649], [5.760914, 2.540633, 3.997587], [4.100677, 0.268223, 4.739025], [5.746795, 2.897038, 15.165047], [4.049757, 0.424249, 15.150812], [5.831296, 5.688189, 13.796083], [4.059248, 3.486201, 13.077872], [5.731983, 1.196258, 12.515463], [4.067954, 6.372268, 11.690816], [5.723165, 4.137587, 10.92147], [4.07126, 1.890281, 10.246963], [5.724928, -0.348622, 9.478778], [4.078495, 4.848657, 8.606566], [5.732384, 2.57744, 8.09287], [4.082892, 0.29508, 7.360749], [5.747776, 5.526444, 6.029828], [4.095848, 3.204754, 6.045727], [9.000532, 5.755257, 16.482291], [7.362833, 3.451253, 17.242044], [8.989958, 1.199076, 17.758727], [7.342105, -0.959082, 18.631598], [8.983627, 4.173105, 19.403366], [7.328238, 1.951393, 20.102998], [8.976248, -0.247435, 20.817757], [7.427862, 6.248993, 0.442443], [9.080669, 4.058431, 1.162748], [7.421014, 1.826916, 1.858151], [9.070905, 6.96243, 2.644761], [7.416509, 4.804024, 3.477047], [9.065866, 2.541268, 3.997092], [7.406523, 0.268324, 4.737774], [9.005318, 2.856548, 15.160919], [7.381833, 0.521541, 15.148752], [9.016637, 5.737698, 13.822213], [7.38176, 3.433029, 13.075766], [9.019082, 1.179461, 12.560911], [7.376998, 6.377601, 11.664804], [9.025472, 4.137609, 10.906261], [7.37696, 1.892799, 10.236486], [9.03274, -0.351803, 9.469588], [7.381188, 4.845795, 8.603541], [9.039327, 2.574228, 8.088694], [7.384261, 0.295594, 7.358326], [9.053611, 5.52815, 6.032632], [7.398668, 3.206687, 6.044147]]}, "relaxed_by_dft_angstrom": {"symbols": ["Ta", "Ta", "Ta", "Ta", "Ta", "Ta", "Ta", "Ta", "Ta", "Ta", "Ta", "Ta", "Ta", "Ta", "Ta", "Ta", "Ta", "Ta", "Ta", "Ta", "Ta", "Ta", "Ta", "Ta", "Ta", "Ta", "Ta", "Ta", "Ta", "Ta", "Ta", "Ta", "Ta", "Ta", "Ta", "Ta", "Ta", "Ta", "Ta", "Ta", "Ta", "Ta", "Ta", "Ca", "Ta", "Ta", "Ta", "Ta", "Ta", "Ta", "Ta", "Ta", "Ta", "Ta", "Ta", "Ta", "Ta", "Ta", "Ta", "Ta", "Ta", "Ta", "Ta", "Ta", "Ta", "Ta", "Ta", "Ta", "Ta", "Ta", "Ta", "Ta", "Ta", "Ta", "Ta", "Ta", "Ta", "Ta", "Ta", "Ta", "Ta", "Ta", "Ta", "Ta"], "cell": [[9.9156, 0.0, 0.0], [0.0, 7.390652, 0.0], [-0.110173, -1.354953, 21.16825]], "positions": [[2.18366, 5.722205, 16.52469], [0.702741, 3.428349, 17.285552], [2.375086, 1.223087, 17.793601], [0.705836, -0.966226, 18.634961], [2.379601, 4.170663, 19.394598], [0.717413, 1.937482, 20.100428], [2.370283, -0.249798, 20.814129], [0.822555, 6.242145, 0.444702], [2.478101, 4.061643, 1.159681], [0.819364, 1.829175, 1.852536], [2.464219, 6.966832, 2.63654], [0.809213, 4.805317, 3.483097], [2.461587, 2.539066, 3.994579], [0.815947, 0.26851, 4.73605], [2.31351, 2.953662, 15.162573], [0.717727, 0.559476, 15.155714], [2.237077, 5.711252, 13.776018], [0.737717, 3.41804, 13.032553], [2.410944, 1.200527, 12.526696], [0.749996, 6.368875, 11.647063], [2.430009, 4.130092, 10.917683], [0.764971, 1.877671, 10.235139], [2.425156, -0.357445, 9.471391], [0.777254, 4.83963, 8.600516], [2.431398, 2.574573, 8.094985], [0.773003, 0.297518, 7.356785], [2.44548, 5.51911, 6.052877], [0.795721, 3.197952, 6.040616], [5.8678, 5.719173, 16.526744], [4.029409, 3.529978, 17.234848], [5.681147, 1.222604, 17.798879], [4.022753, -0.975112, 18.595051], [5.66314, 4.169728, 19.394851], [4.019799, 1.940394, 20.08066], [5.666201, -0.250375, 20.813715], [4.124768, 6.251808, 0.435866], [5.769458, 4.061383, 1.159675], [4.122233, 1.829817, 1.855971], [5.77197, 6.966733, 2.63639], [4.114512, 4.806628, 3.480547], [5.766397, 2.538841, 3.994633], [4.119859, 0.263709, 4.736912], [5.776495, 2.9539, 15.160526], [4.044965, 0.448207, 15.165329], [5.893881, 5.71807, 13.777484], [4.061623, 3.5069, 13.085821], [5.715549, 1.201711, 12.533483], [4.06944, 6.361855, 11.696626], [5.710637, 4.130879, 10.918576], [4.071663, 1.878886, 10.252566], [5.724699, -0.356976, 9.47129], [4.079291, 4.836405, 8.611524], [5.728119, 2.574952, 8.095765], [4.073948, 0.298599, 7.358414], [5.748364, 5.519002, 6.051775], [4.097002, 3.193416, 6.041124], [8.977648, 5.731594, 16.483999], [7.355676, 3.422828, 17.28647], [8.988355, 1.196652, 17.767938], [7.34438, -0.966932, 18.63462], [8.979853, 4.164442, 19.417771], [7.32322, 1.937279, 20.100977], [8.976124, -0.257798, 20.820611], [7.42703, 6.241759, 0.444737], [9.081583, 4.053381, 1.168455], [7.425101, 1.828813, 1.852311], [9.075997, 6.961942, 2.641401], [7.419221, 4.8052, 3.48301], [9.071587, 2.540837, 3.99932], [7.423715, 0.268145, 4.735699], [9.004939, 2.905612, 15.157617], [7.372966, 0.560729, 15.169946], [9.030249, 5.726679, 13.80851], [7.386915, 3.424698, 13.036877], [9.017519, 1.180774, 12.553276], [7.385154, 6.369564, 11.647278], [9.026837, 4.124763, 10.895696], [7.376888, 1.877936, 10.236066], [9.032343, -0.361724, 9.462311], [7.381452, 4.840191, 8.600827], [9.03742, 2.568058, 8.083354], [7.374208, 0.298752, 7.356098], [9.054784, 5.520509, 6.041528], [7.397487, 3.198032, 6.040947]]}}], "run_times": ["r²SCAN equation of state in the DFT code (1 atoms): 13 s on 16 vCPUs (Intel Xeon).", "vibrations with the learned potential PET-OMat (128 atoms): 99 s on 16 vCPUs (AMD EPYC).", "search for sites, and vibrations, with the learned potential PET-OMat, 4 runs (80 to 128 atoms): 123 to 153 s each on 16 vCPUs (AMD EPYC).", "r²SCAN relaxation, 11 runs (80 to 128 atoms): 41 to 2,092 s each on 16 vCPUs (AMD EPYC, Intel Xeon).", "search for the boundary's structure with the learned potential PET-OMat, 3 runs (80 to 108 atoms): 35 to 61 s each on 16 vCPUs (AMD EPYC)."]}